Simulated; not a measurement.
{"material": "Cu in Al at 600 K", "family": "solutes at the grain boundaries of a chip's metals", "design": {"metal": "Al", "solute": "Cu", "kelvin": 600}, "subject": "A solute's segregation to high-angle grain boundaries of a metal", "method": "The DFT code: r²SCAN with PAW at 420 eV and Gaussian smearing of 0.2 eV, extrapolated to none, with spin where the host is Ni, and a starting spin on solutes that may keep one. One solute lies in a cube of 108 atoms, or at one of three high-angle boundaries in a periodic bicrystal of 88 to 100. The learned potential PET-OMat (or PET-MAD, for O and F in Ni) picks up to four sites at each, and DFT relaxes them. The boundaries' widths, the harmonic vibrations and the thermal expansion come from such a potential. White and Coghlan's isotherm combines the sites. Each energy is corrected, from DFT's stress, for the strain that the cell would release if the grain could swell or the boundary widen. The boundary's stiffness is the potential's.", "check_against_measurements": {"summary": "Fourteen pairs, eleven in Cu or Ni and one each in Al, Pt and Nb, were compared with tracer diffusion, Auger spectra, microanalysis and boundary energies (among them Divinski and co-workers' on Ag, Bi, Ge and Ni in Cu), whose methods can differ by 0.3 eV, and by 0.9 for Fe in Cu. The change between two solutes, which was tested only in Cu and Ni, was 0.28 eV off, against 0.46 for predicting no change (in Cu alone, 0.27 against 0.34), with 17 of 18 large changes in the right direction, and our values were on average 0.2 eV too strong, and up to 0.5, or 0.7 for Co in Nb, a metal that isn't offered because one of our boundaries in it is unsound. The measured values were about 0.6 of ours, so the error grows with the strength, and none stronger than −1.1 eV was checked outside Fe. In Fe, which isn't offered, ten pairs did worse than predicting no change (0.55 against 0.35). Six more pairs, whose measurements are probably only bounds, came out 0.2 to 0.7 eV stronger than those, and nothing checks a solute in Ag, the deepest site or the added volume. The clean boundaries' energies, which the reports print, failed a check against hot metals (0.92 J/m² in Cu, against 0.63).", "properties": {"free energy of segregation to the boundaries": {"bar": "missed, with an error in a change of 0.28 eV on the fourteen pairs that we picked after seeing the measurements and before calculating, which is just at the bar and beats the 0.46 of predicting no change, and of 0.47 eV, with 12 of 18 large changes in the right direction, under the rules as first written, where predicting no change gives 0.39", "least_change_taken_as_resolved": "0.55 eV"}}, "failed": {"a clean boundary's energy": "an error in a change of 0.60 in the logarithm, against a bar of 0.30 and 0.50 for predicting no change"}}, "limits": "Three ordered boundaries stand for a polycrystal's. The sites fill independently, so solutes neither attract nor repel one another, beyond their own images 7 to 10 Å away. Whether the solute would dissolve or precipitate isn't tested. A site is set aside if the boundary rebuilds around it and stays so without the solute. In the small cell one grain can slide about 1 Å towards a solute. Such sites are kept, and their number is rough. A solute with no preference comes out near −0.05 eV, since the sites that are counted can make several monolayers. A solute with spin starts from one state in each cell, and no lower one is sought. In test cells of non-magnetic metals, of which only Cu's had a grain boundary, other starts lowered none by more than 0.13 eV, except Co in Au (0.7 eV).", "values": [{"property": "volume that one dissolved atom adds", "value": -5.44, "unit": "Å³"}, {"property": "free energy of segregation to the boundaries", "value": -0.311, "unit": "eV"}, {"property": "segregation energy at the deepest site that was calculated", "value": -0.585, "unit": "eV"}], "free_energy_of_segregation_eV_by_kelvin": {"400": -0.303, "500": -0.309, "600": -0.311, "700": -0.311, "800": -0.311, "900": -0.312}, "report": "Al is fcc here, with a = 3.993 Å and a bulk modulus of 92 GPa.\nIn the grain, Cu (in place of one Al, 12 neighbours at 2.78 Å and the next at 4.00) changes the volume by -5.44 Å³, or -34% of one Al atom's. The learned potential PET-OMat relaxed that cell, and r²SCAN's forces on it were too small to ask for a further step.\nThe energy to move one Cu from the grain to each site, without vibrations, so that a negative one attracts it. The learned potential PET-OMat picked and first relaxed these sites, and r²SCAN in the DFT code relaxed them further wherever its forces asked for that. A site's number names a place in that clean boundary, and is the same for every solute in this metal. Its count can take in other sites that are nearly alike.\n  Σ5(210) tilt, clean 0.66 J/m² at 0 K:\n    -0.58 eV, counted as 5.6 sites/nm² (interstitial, 9 neighbours at 2.43–2.74 Å and the next at 3.35)\n    -0.31 eV, counted as 5.6 sites/nm² (in place of one Al, 0.4 Å from site 1, with like sites only 2.54 Å apart, 9 neighbours at 2.45–2.73 Å and the next at 3.62)\n    -0.30 eV, counted as 5.6 sites/nm² (in place of one Al, 0.3 Å from site 1, with like sites only 2.54 Å apart, 9 neighbours at 2.45–2.78 Å and the next at 3.51)\n  Σ9(221) tilt, clean 0.61 J/m² at 0 K:\n    -0.23 eV, counted as 8.4 sites/nm² (in place of one Al, 0.1 Å from site 1, with like sites only 2.82 Å apart, 10 neighbours at 2.52–2.80 Å and the next at 3.90)\n    -0.20 eV, counted as 4.2 sites/nm² (interstitial, with like sites only 2.81 Å apart, 8 neighbours at 2.36–2.63 Å and the next at 3.55)\n    -0.13 eV, counted as 4.2 sites/nm² (in place of one Al, 0.2 Å from site 2, with like sites only 2.82 Å apart, 10 neighbours at 2.57–2.87 Å and the next at 3.88)\n  Σ5(100) twist, clean 0.49 J/m² at 0 K:\n    -0.27 eV, counted as 20.1 sites/nm² (in place of one Al, 0.4 Å from site 1, with like sites only 2.62 Å apart, 9 neighbours at 2.54–2.69 Å and the next at 3.44)\n    -0.00 eV, counted as 20.1 sites/nm² (in place of one Al, 0.1 Å from site 3, with like sites only 2.79 Å apart, 12 neighbours at 2.66–2.92 Å and the next at 3.98)\n    +0.16 eV, counted as 10.0 sites/nm² (interstitial, with like sites only 2.67 Å apart, 10 neighbours at 2.34–3.13 Å and the next at 4.09)\nTo the three boundaries together, at 600 K and a quarter of a monolayer, the free energy of segregation is -0.31 eV. It would be -0.32 without the vibrations and thermal expansion, which are the learned potential's, on the structures that it relaxed.", "cells": [{"cell": "clean grain", "dft_version": "0.2.0", "k_mesh": [8, 8, 8], "energy_eV": -58364.29508489518, "stress_GPa": [[-0.036, 0.0, -0.0], [0.0, -0.036, 0.0], [-0.0, 0.0, -0.036]], "total_site_moment_bohr_magnetons": 0.0, "start_made_by": "the ideal lattice", "start_angstrom": {"symbols": ["Al", "Al", "Al", "Al", "Al", "Al", "Al", "Al", "Al", "Al", "Al", "Al", "Al", "Al", "Al", "Al", "Al", "Al", "Al", "Al", "Al", "Al", "Al", "Al", "Al", "Al", "Al", "Al", "Al", "Al", "Al", "Al", "Al", "Al", "Al", "Al", "Al", "Al", "Al", "Al", "Al", "Al", "Al", "Al", "Al", "Al", "Al", "Al", "Al", "Al", "Al", "Al", "Al", "Al", "Al", "Al", "Al", "Al", "Al", "Al", "Al", "Al", "Al", "Al", "Al", "Al", "Al", "Al", "Al", "Al", "Al", "Al", "Al", "Al", "Al", "Al", "Al", "Al", "Al", "Al", "Al", "Al", "Al", "Al", "Al", "Al", "Al", "Al", "Al", "Al", "Al", "Al", "Al", "Al", "Al", "Al", "Al", "Al", "Al", "Al", "Al", "Al", "Al", "Al", "Al", "Al", "Al", "Al"], "cell": [[11.9796, 0.0, 0.0], [0.0, 11.9796, 0.0], [0.0, 0.0, 11.9796]], "positions": [[0.0, 0.0, 0.0], [0.0, 1.9966, 1.9966], [1.9966, 0.0, 1.9966], [1.9966, 1.9966, 0.0], [0.0, 0.0, 3.9932], [0.0, 1.9966, 5.9898], [1.9966, 0.0, 5.9898], [1.9966, 1.9966, 3.9932], [0.0, 0.0, 7.9864], [0.0, 1.9966, 9.983], [1.9966, 0.0, 9.983], [1.9966, 1.9966, 7.9864], [0.0, 3.9932, 0.0], [0.0, 5.9898, 1.9966], [1.9966, 3.9932, 1.9966], [1.9966, 5.9898, 0.0], [0.0, 3.9932, 3.9932], [0.0, 5.9898, 5.9898], [1.9966, 3.9932, 5.9898], [1.9966, 5.9898, 3.9932], [0.0, 3.9932, 7.9864], [0.0, 5.9898, 9.983], [1.9966, 3.9932, 9.983], [1.9966, 5.9898, 7.9864], [0.0, 7.9864, 0.0], [0.0, 9.983, 1.9966], [1.9966, 7.9864, 1.9966], [1.9966, 9.983, 0.0], [0.0, 7.9864, 3.9932], [0.0, 9.983, 5.9898], [1.9966, 7.9864, 5.9898], [1.9966, 9.983, 3.9932], [0.0, 7.9864, 7.9864], [0.0, 9.983, 9.983], [1.9966, 7.9864, 9.983], [1.9966, 9.983, 7.9864], [3.9932, 0.0, 0.0], [3.9932, 1.9966, 1.9966], [5.9898, 0.0, 1.9966], [5.9898, 1.9966, 0.0], [3.9932, 0.0, 3.9932], [3.9932, 1.9966, 5.9898], [5.9898, 0.0, 5.9898], [5.9898, 1.9966, 3.9932], [3.9932, 0.0, 7.9864], [3.9932, 1.9966, 9.983], [5.9898, 0.0, 9.983], [5.9898, 1.9966, 7.9864], [3.9932, 3.9932, 0.0], [3.9932, 5.9898, 1.9966], [5.9898, 3.9932, 1.9966], [5.9898, 5.9898, 0.0], [3.9932, 3.9932, 3.9932], [3.9932, 5.9898, 5.9898], [5.9898, 3.9932, 5.9898], [5.9898, 5.9898, 3.9932], [3.9932, 3.9932, 7.9864], [3.9932, 5.9898, 9.983], [5.9898, 3.9932, 9.983], [5.9898, 5.9898, 7.9864], [3.9932, 7.9864, 0.0], [3.9932, 9.983, 1.9966], [5.9898, 7.9864, 1.9966], [5.9898, 9.983, 0.0], [3.9932, 7.9864, 3.9932], [3.9932, 9.983, 5.9898], [5.9898, 7.9864, 5.9898], [5.9898, 9.983, 3.9932], [3.9932, 7.9864, 7.9864], [3.9932, 9.983, 9.983], [5.9898, 7.9864, 9.983], [5.9898, 9.983, 7.9864], [7.9864, 0.0, 0.0], [7.9864, 1.9966, 1.9966], [9.983, 0.0, 1.9966], [9.983, 1.9966, 0.0], [7.9864, 0.0, 3.9932], [7.9864, 1.9966, 5.9898], [9.983, 0.0, 5.9898], [9.983, 1.9966, 3.9932], [7.9864, 0.0, 7.9864], [7.9864, 1.9966, 9.983], [9.983, 0.0, 9.983], [9.983, 1.9966, 7.9864], [7.9864, 3.9932, 0.0], [7.9864, 5.9898, 1.9966], [9.983, 3.9932, 1.9966], [9.983, 5.9898, 0.0], [7.9864, 3.9932, 3.9932], [7.9864, 5.9898, 5.9898], [9.983, 3.9932, 5.9898], [9.983, 5.9898, 3.9932], [7.9864, 3.9932, 7.9864], [7.9864, 5.9898, 9.983], [9.983, 3.9932, 9.983], [9.983, 5.9898, 7.9864], [7.9864, 7.9864, 0.0], [7.9864, 9.983, 1.9966], [9.983, 7.9864, 1.9966], [9.983, 9.983, 0.0], [7.9864, 7.9864, 3.9932], [7.9864, 9.983, 5.9898], [9.983, 7.9864, 5.9898], [9.983, 9.983, 3.9932], [7.9864, 7.9864, 7.9864], [7.9864, 9.983, 9.983], [9.983, 7.9864, 9.983], [9.983, 9.983, 7.9864]]}, "relaxed_by_dft_angstrom": {"symbols": ["Al", "Al", "Al", "Al", "Al", "Al", "Al", "Al", "Al", "Al", "Al", "Al", "Al", "Al", "Al", "Al", "Al", "Al", "Al", "Al", "Al", "Al", "Al", "Al", "Al", "Al", "Al", "Al", "Al", "Al", "Al", "Al", "Al", "Al", "Al", "Al", "Al", "Al", "Al", "Al", "Al", "Al", "Al", "Al", "Al", "Al", "Al", "Al", "Al", "Al", "Al", "Al", "Al", "Al", "Al", "Al", "Al", "Al", "Al", "Al", "Al", "Al", "Al", "Al", "Al", "Al", "Al", "Al", "Al", "Al", "Al", "Al", "Al", "Al", "Al", "Al", "Al", "Al", "Al", "Al", "Al", "Al", "Al", "Al", "Al", "Al", "Al", "Al", "Al", "Al", "Al", "Al", "Al", "Al", "Al", "Al", "Al", "Al", "Al", "Al", "Al", "Al", "Al", "Al", "Al", "Al", "Al", "Al"], "cell": [[11.9796, 0.0, 0.0], [0.0, 11.9796, 0.0], [0.0, 0.0, 11.9796]], "positions": [[0.0, 0.0, -0.0], [0.0, 1.9966, 1.9966], [1.9966, 0.0, 1.9966], [1.9966, 1.9966, -0.0], [0.0, 0.0, 3.9932], [0.0, 1.9966, 5.9898], [1.9966, 0.0, 5.9898], [1.9966, 1.9966, 3.9932], [0.0, 0.0, 7.9864], [0.0, 1.9966, 9.983], [1.9966, 0.0, 9.983], [1.9966, 1.9966, 7.9864], [0.0, 3.9932, -0.0], [0.0, 5.9898, 1.9966], [1.9966, 3.9932, 1.9966], [1.9966, 5.9898, -0.0], [0.0, 3.9932, 3.9932], [0.0, 5.9898, 5.9898], [1.9966, 3.9932, 5.9898], [1.9966, 5.9898, 3.9932], [0.0, 3.9932, 7.9864], [0.0, 5.9898, 9.983], [1.9966, 3.9932, 9.983], [1.9966, 5.9898, 7.9864], [0.0, 7.9864, -0.0], [0.0, 9.983, 1.9966], [1.9966, 7.9864, 1.9966], [1.9966, 9.983, -0.0], [0.0, 7.9864, 3.9932], [0.0, 9.983, 5.9898], [1.9966, 7.9864, 5.9898], [1.9966, 9.983, 3.9932], [0.0, 7.9864, 7.9864], [0.0, 9.983, 9.983], [1.9966, 7.9864, 9.983], [1.9966, 9.983, 7.9864], [3.9932, 0.0, -0.0], [3.9932, 1.9966, 1.9966], [5.9898, 0.0, 1.9966], [5.9898, 1.9966, -0.0], [3.9932, 0.0, 3.9932], [3.9932, 1.9966, 5.9898], [5.9898, 0.0, 5.9898], [5.9898, 1.9966, 3.9932], [3.9932, 0.0, 7.9864], [3.9932, 1.9966, 9.983], [5.9898, 0.0, 9.983], [5.9898, 1.9966, 7.9864], [3.9932, 3.9932, -0.0], [3.9932, 5.9898, 1.9966], [5.9898, 3.9932, 1.9966], [5.9898, 5.9898, -0.0], [3.9932, 3.9932, 3.9932], [3.9932, 5.9898, 5.9898], [5.9898, 3.9932, 5.9898], [5.9898, 5.9898, 3.9932], [3.9932, 3.9932, 7.9864], [3.9932, 5.9898, 9.983], [5.9898, 3.9932, 9.983], [5.9898, 5.9898, 7.9864], [3.9932, 7.9864, -0.0], [3.9932, 9.983, 1.9966], [5.9898, 7.9864, 1.9966], [5.9898, 9.983, -0.0], [3.9932, 7.9864, 3.9932], [3.9932, 9.983, 5.9898], [5.9898, 7.9864, 5.9898], [5.9898, 9.983, 3.9932], [3.9932, 7.9864, 7.9864], [3.9932, 9.983, 9.983], [5.9898, 7.9864, 9.983], [5.9898, 9.983, 7.9864], [7.9864, 0.0, -0.0], [7.9864, 1.9966, 1.9966], [9.983, 0.0, 1.9966], [9.983, 1.9966, -0.0], [7.9864, 0.0, 3.9932], [7.9864, 1.9966, 5.9898], [9.983, 0.0, 5.9898], [9.983, 1.9966, 3.9932], [7.9864, 0.0, 7.9864], [7.9864, 1.9966, 9.983], [9.983, 0.0, 9.983], [9.983, 1.9966, 7.9864], [7.9864, 3.9932, -0.0], [7.9864, 5.9898, 1.9966], [9.983, 3.9932, 1.9966], [9.983, 5.9898, -0.0], [7.9864, 3.9932, 3.9932], [7.9864, 5.9898, 5.9898], [9.983, 3.9932, 5.9898], [9.983, 5.9898, 3.9932], [7.9864, 3.9932, 7.9864], [7.9864, 5.9898, 9.983], [9.983, 3.9932, 9.983], [9.983, 5.9898, 7.9864], [7.9864, 7.9864, -0.0], [7.9864, 9.983, 1.9966], [9.983, 7.9864, 1.9966], [9.983, 9.983, -0.0], [7.9864, 7.9864, 3.9932], [7.9864, 9.983, 5.9898], [9.983, 7.9864, 5.9898], [9.983, 9.983, 3.9932], [7.9864, 7.9864, 7.9864], [7.9864, 9.983, 9.983], [9.983, 7.9864, 9.983], [9.983, 9.983, 7.9864]]}}, {"cell": "grain with one Cu", "site": "in place of one Al, 12 neighbours at 2.78 Å and the next at 4.00", "energy_from_the_grain_eV": 0.0, "dft_version": "0.2.0", "k_mesh": [8, 8, 8], "energy_eV": -64455.23820133797, "stress_GPa": [[0.2545, -0.0, -0.0], [-0.0, 0.2545, -0.0], [-0.0, -0.0, 0.2545]], "total_site_moment_bohr_magnetons": 0.0, "start_made_by": "relaxation in the learned potential PET-OMat", "start_angstrom": {"symbols": ["Cu", "Al", "Al", "Al", "Al", "Al", "Al", "Al", "Al", "Al", "Al", "Al", "Al", "Al", "Al", "Al", "Al", "Al", "Al", "Al", "Al", "Al", "Al", "Al", "Al", "Al", "Al", "Al", "Al", "Al", "Al", "Al", "Al", "Al", "Al", "Al", "Al", "Al", "Al", "Al", "Al", "Al", "Al", "Al", "Al", "Al", "Al", "Al", "Al", "Al", "Al", "Al", "Al", "Al", "Al", "Al", "Al", "Al", "Al", "Al", "Al", "Al", "Al", "Al", "Al", "Al", "Al", "Al", "Al", "Al", "Al", "Al", "Al", "Al", "Al", "Al", "Al", "Al", "Al", "Al", "Al", "Al", "Al", "Al", "Al", "Al", "Al", "Al", "Al", "Al", "Al", "Al", "Al", "Al", "Al", "Al", "Al", "Al", "Al", "Al", "Al", "Al", "Al", "Al", "Al", "Al", "Al", "Al"], "cell": [[11.9796, 0.0, 0.0], [0.0, 11.9796, 0.0], [0.0, 0.0, 11.9796]], "positions": [[0.001141, 0.002503, 0.005775], [0.001141, 1.970638, 1.97391], [1.969276, 0.002503, 1.97391], [1.969276, 1.970638, 0.005775], [0.001141, 0.002503, 4.004152], [0.001141, 2.000542, 5.995575], [1.99918, 0.002503, 5.995575], [1.992206, 1.993568, 3.989722], [0.001141, 0.002503, 7.986998], [0.001141, 1.970638, 10.01724], [1.969276, 0.002503, 10.01724], [1.992206, 1.993568, 8.001428], [0.001141, 4.00088, 0.005775], [0.001141, 5.992303, 2.003814], [1.992206, 3.98645, 1.99684], [1.99918, 5.992303, 0.005775], [0.001141, 3.990181, 3.993453], [0.001141, 5.992303, 5.995575], [1.997747, 3.994248, 5.995575], [1.997747, 5.992303, 3.99752], [0.001141, 3.990181, 7.997697], [0.001141, 5.992303, 9.987336], [1.992206, 3.98645, 9.99431], [1.997747, 5.992303, 7.99363], [0.001141, 7.983726, 0.005775], [0.001141, 10.013968, 1.97391], [1.992206, 7.998156, 1.99684], [1.969276, 10.013968, 0.005775], [0.001141, 7.994425, 3.993453], [0.001141, 9.984064, 5.995575], [1.997747, 7.990358, 5.995575], [1.992206, 9.991038, 3.989722], [0.001141, 7.994425, 7.997697], [0.001141, 10.013968, 10.01724], [1.992206, 7.998156, 9.99431], [1.992206, 9.991038, 8.001428], [3.999518, 0.002503, 0.005775], [3.985088, 1.993568, 1.99684], [5.990941, 0.002503, 2.003814], [5.990941, 2.000542, 0.005775], [3.988819, 0.002503, 3.993453], [3.992887, 1.999108, 5.995575], [5.990941, 0.002503, 5.995575], [5.990941, 1.999108, 3.99752], [3.988819, 0.002503, 7.997697], [3.985088, 1.993568, 9.99431], [5.990941, 0.002503, 9.987336], [5.990941, 1.999108, 7.99363], [3.988819, 3.990181, 0.005775], [3.992887, 5.992303, 2.002381], [5.990941, 3.994248, 2.002381], [5.990941, 5.992303, 0.005775], [3.992143, 3.993505, 3.996777], [3.995246, 5.992303, 5.995575], [5.990941, 3.996608, 5.995575], [5.990941, 5.992303, 3.99988], [3.992143, 3.993505, 7.994373], [3.992887, 5.992303, 9.98877], [5.990941, 3.994248, 9.98877], [5.990941, 5.992303, 7.991271], [3.988819, 7.994425, 0.005775], [3.985088, 9.991038, 1.99684], [5.990941, 7.990358, 2.002381], [5.990941, 9.984064, 0.005775], [3.992143, 7.991101, 3.996777], [3.992887, 9.985498, 5.995575], [5.990941, 7.987999, 5.995575], [5.990941, 9.985498, 3.99752], [3.992143, 7.991101, 7.994373], [3.985088, 9.991038, 9.99431], [5.990941, 7.990358, 9.98877], [5.990941, 9.985498, 7.99363], [7.982364, 0.002503, 0.005775], [7.996794, 1.993568, 1.99684], [10.012606, 0.002503, 1.97391], [10.012606, 1.970638, 0.005775], [7.993063, 0.002503, 3.993453], [7.988996, 1.999108, 5.995575], [9.982702, 0.002503, 5.995575], [9.989676, 1.993568, 3.989722], [7.993063, 0.002503, 7.997697], [7.996794, 1.993568, 9.99431], [10.012606, 0.002503, 10.01724], [9.989676, 1.993568, 8.001428], [7.993063, 3.990181, 0.005775], [7.988996, 5.992303, 2.002381], [9.989676, 3.98645, 1.99684], [9.982702, 5.992303, 0.005775], [7.989739, 3.993505, 3.996777], [7.986637, 5.992303, 5.995575], [9.984136, 3.994248, 5.995575], [9.984136, 5.992303, 3.99752], [7.989739, 3.993505, 7.994373], [7.988996, 5.992303, 9.98877], [9.989676, 3.98645, 9.99431], [9.984136, 5.992303, 7.99363], [7.993063, 7.994425, 0.005775], [7.996794, 9.991038, 1.99684], [9.989676, 7.998156, 1.99684], [10.012606, 10.013968, 0.005775], [7.989739, 7.991101, 3.996777], [7.988996, 9.985498, 5.995575], [9.984136, 7.990358, 5.995575], [9.989676, 9.991038, 3.989722], [7.989739, 7.991101, 7.994373], [7.996794, 9.991038, 9.99431], [9.989676, 7.998156, 9.99431], [9.989676, 9.991038, 8.001428]]}, "relaxed_by_dft_angstrom": {"symbols": ["Cu", "Al", "Al", "Al", "Al", "Al", "Al", "Al", "Al", "Al", "Al", "Al", "Al", "Al", "Al", "Al", "Al", "Al", "Al", "Al", "Al", "Al", "Al", "Al", "Al", "Al", "Al", "Al", "Al", "Al", "Al", "Al", "Al", "Al", "Al", "Al", "Al", "Al", "Al", "Al", "Al", "Al", "Al", "Al", "Al", "Al", "Al", "Al", "Al", "Al", "Al", "Al", "Al", "Al", "Al", "Al", "Al", "Al", "Al", "Al", "Al", "Al", "Al", "Al", "Al", "Al", "Al", "Al", "Al", "Al", "Al", "Al", "Al", "Al", "Al", "Al", "Al", "Al", "Al", "Al", "Al", "Al", "Al", "Al", "Al", "Al", "Al", "Al", "Al", "Al", "Al", "Al", "Al", "Al", "Al", "Al", "Al", "Al", "Al", "Al", "Al", "Al", "Al", "Al", "Al", "Al", "Al", "Al"], "cell": [[11.9796, 0.0, 0.0], [0.0, 11.9796, 0.0], [0.0, 0.0, 11.9796]], "positions": [[0.001141, 0.002503, 0.005775], [0.001141, 1.970638, 1.97391], [1.969276, 0.002503, 1.97391], [1.969276, 1.970638, 0.005775], [0.001141, 0.002503, 4.004152], [0.001141, 2.000542, 5.995575], [1.99918, 0.002503, 5.995575], [1.992206, 1.993568, 3.989722], [0.001141, 0.002503, 7.986998], [0.001141, 1.970638, 10.01724], [1.969276, 0.002503, 10.01724], [1.992206, 1.993568, 8.001428], [0.001141, 4.00088, 0.005775], [0.001141, 5.992303, 2.003814], [1.992206, 3.98645, 1.99684], [1.99918, 5.992303, 0.005775], [0.001141, 3.990181, 3.993453], [0.001141, 5.992303, 5.995575], [1.997746, 3.994248, 5.995575], [1.997746, 5.992303, 3.99752], [0.001141, 3.990181, 7.997697], [0.001141, 5.992303, 9.987336], [1.992206, 3.98645, 9.99431], [1.997746, 5.992303, 7.99363], [0.001141, 7.983726, 0.005775], [0.001141, 10.013968, 1.97391], [1.992206, 7.998156, 1.99684], [1.969276, 10.013968, 0.005775], [0.001141, 7.994425, 3.993453], [0.001141, 9.984064, 5.995575], [1.997746, 7.990358, 5.995575], [1.992206, 9.991038, 3.989722], [0.001141, 7.994425, 7.997697], [0.001141, 10.013968, 10.01724], [1.992206, 7.998156, 9.99431], [1.992206, 9.991038, 8.001428], [3.999518, 0.002503, 0.005775], [3.985088, 1.993568, 1.99684], [5.990941, 0.002503, 2.003814], [5.990941, 2.000542, 0.005775], [3.988819, 0.002503, 3.993453], [3.992886, 1.999108, 5.995575], [5.990941, 0.002503, 5.995575], [5.990941, 1.999108, 3.99752], [3.988819, 0.002503, 7.997697], [3.985088, 1.993568, 9.99431], [5.990941, 0.002503, 9.987336], [5.990941, 1.999108, 7.99363], [3.988819, 3.990181, 0.005775], [3.992886, 5.992303, 2.00238], [5.990941, 3.994248, 2.00238], [5.990941, 5.992303, 0.005775], [3.992143, 3.993505, 3.996777], [3.995246, 5.992303, 5.995575], [5.990941, 3.996608, 5.995575], [5.990941, 5.992303, 3.99988], [3.992143, 3.993505, 7.994373], [3.992886, 5.992303, 9.98877], [5.990941, 3.994248, 9.98877], [5.990941, 5.992303, 7.991271], [3.988819, 7.994425, 0.005775], [3.985088, 9.991038, 1.99684], [5.990941, 7.990358, 2.00238], [5.990941, 9.984064, 0.005775], [3.992143, 7.991101, 3.996777], [3.992886, 9.985498, 5.995575], [5.990941, 7.987999, 5.995575], [5.990941, 9.985498, 3.99752], [3.992143, 7.991101, 7.994373], [3.985088, 9.991038, 9.99431], [5.990941, 7.990358, 9.98877], [5.990941, 9.985498, 7.99363], [7.982364, 0.002503, 0.005775], [7.996794, 1.993568, 1.99684], [10.012606, 0.002503, 1.97391], [10.012606, 1.970638, 0.005775], [7.993063, 0.002503, 3.993453], [7.988996, 1.999108, 5.995575], [9.982702, 0.002503, 5.995575], [9.989676, 1.993568, 3.989722], [7.993063, 0.002503, 7.997697], [7.996794, 1.993568, 9.99431], [10.012606, 0.002503, 10.01724], [9.989676, 1.993568, 8.001428], [7.993063, 3.990181, 0.005775], [7.988996, 5.992303, 2.00238], [9.989676, 3.98645, 1.99684], [9.982702, 5.992303, 0.005775], [7.989739, 3.993505, 3.996777], [7.986637, 5.992303, 5.995575], [9.984136, 3.994248, 5.995575], [9.984136, 5.992303, 3.99752], [7.989739, 3.993505, 7.994373], [7.988996, 5.992303, 9.98877], [9.989676, 3.98645, 9.99431], [9.984136, 5.992303, 7.99363], [7.993063, 7.994425, 0.005775], [7.996794, 9.991038, 1.99684], [9.989676, 7.998156, 1.99684], [10.012606, 10.013968, 0.005775], [7.989739, 7.991101, 3.996777], [7.988996, 9.985498, 5.995575], [9.984136, 7.990358, 5.995575], [9.989676, 9.991038, 3.989722], [7.989739, 7.991101, 7.994373], [7.996794, 9.991038, 9.99431], [9.989676, 7.998156, 9.99431], [9.989676, 9.991038, 8.001428]]}}, {"cell": "clean Σ5(210) tilt boundary", "dft_version": "0.2.0", "k_mesh": [6, 6, 3], "energy_eV": -47550.19484533505, "stress_GPa": [[1.1474, -0.0081, -0.0305], [-0.0081, 1.0438, -0.0202], [-0.0305, -0.0202, -0.1638]], "total_site_moment_bohr_magnetons": 0.0, "start_made_by": "relaxation in the learned potential PET-OMat", "start_angstrom": {"symbols": ["Al", "Al", "Al", "Al", "Al", "Al", "Al", "Al", "Al", "Al", "Al", "Al", "Al", "Al", "Al", "Al", "Al", "Al", "Al", "Al", "Al", "Al", "Al", "Al", "Al", "Al", "Al", "Al", "Al", "Al", "Al", "Al", "Al", "Al", "Al", "Al", "Al", "Al", "Al", "Al", "Al", "Al", "Al", "Al", "Al", "Al", "Al", "Al", "Al", "Al", "Al", "Al", "Al", "Al", "Al", "Al", "Al", "Al", "Al", "Al", "Al", "Al", "Al", "Al", "Al", "Al", "Al", "Al", "Al", "Al", "Al", "Al", "Al", "Al", "Al", "Al", "Al", "Al", "Al", "Al", "Al", "Al", "Al", "Al", "Al", "Al", "Al", "Al"], "cell": [[7.9864, 0.0, 0.0], [0.0, 8.929067, 0.0], [1.963323, -0.967316, 20.647925]], "positions": [[3.969121, 7.983656, 16.327994], [3.970422, 5.319845, 17.03033], [1.972177, 7.093885, 17.963649], [1.97211, 4.444408, 18.904418], [3.968736, 6.201106, 19.753597], [9.958331, -0.945847, 20.659217], [2.005004, 1.803582, 0.916911], [4.00163, 3.560279, 1.76609], [4.001562, 0.910802, 2.706859], [2.003317, 2.684842, 3.640178], [2.004619, 0.021032, 4.342514], [1.979569, 6.159783, 15.052795], [3.98274, 8.010216, 13.777139], [1.985715, 0.882248, 13.066823], [1.986866, 7.1207, 12.142896], [3.984285, 0.014464, 11.191094], [7.97837, 6.23461, 10.335254], [1.989455, 7.990224, 9.479414], [3.986874, 0.883988, 8.527612], [3.988024, 7.122439, 7.603685], [1.990999, -0.005528, 6.893369], [3.99417, 1.844905, 5.617713], [5.965721, 3.519122, 16.327994], [5.967022, 0.855312, 17.03033], [3.968777, 2.629352, 17.963649], [3.96871, -0.020125, 18.904418], [5.965336, 1.736572, 19.753597], [3.968531, 3.518686, 20.659217], [4.001604, 6.268115, 0.916911], [5.99823, 8.024813, 1.76609], [5.998162, 5.375336, 2.706859], [3.999917, 7.149376, 3.640178], [4.001219, 4.485565, 4.342514], [3.976169, 1.695249, 15.052795], [5.97934, 3.545683, 13.777139], [3.982315, 5.346782, 13.066823], [3.983466, 2.656167, 12.142896], [5.980885, 4.478997, 11.191094], [1.98857, 1.770077, 10.335254], [3.986055, 3.52569, 9.479414], [5.983474, 5.348521, 8.527612], [5.984624, 2.657906, 7.603685], [3.987599, 4.459005, 6.893369], [5.99077, 6.309438, 5.617713], [7.962321, 7.983656, 16.327994], [7.963622, 5.319845, 17.03033], [5.965377, 7.093885, 17.963649], [5.96531, 4.444408, 18.904418], [7.961936, 6.201106, 19.753597], [5.965131, -0.945847, 20.659217], [5.998204, 1.803582, 0.916911], [7.99483, 3.560279, 1.76609], [7.994762, 0.910802, 2.706859], [5.996517, 2.684842, 3.640178], [5.997819, 0.021032, 4.342514], [5.972769, 6.159783, 15.052795], [7.97594, 8.010216, 13.777139], [5.978915, 0.882248, 13.066823], [5.980066, 7.1207, 12.142896], [7.977485, 0.014464, 11.191094], [3.98517, 6.23461, 10.335254], [5.982655, 7.990224, 9.479414], [7.980074, 0.883988, 8.527612], [7.981224, 7.122439, 7.603685], [5.984199, -0.005528, 6.893369], [7.98737, 1.844905, 5.617713], [1.972521, 3.519122, 16.327994], [1.973822, 0.855312, 17.03033], [7.961977, 2.629352, 17.963649], [7.96191, -0.020125, 18.904418], [1.972136, 1.736572, 19.753597], [7.961731, 3.518686, 20.659217], [7.994804, 6.268115, 0.916911], [2.00503, 8.024813, 1.76609], [2.004962, 5.375336, 2.706859], [7.993117, 7.149376, 3.640178], [7.994419, 4.485565, 4.342514], [7.969369, 1.695249, 15.052795], [1.98614, 3.545683, 13.777139], [7.975515, 5.346782, 13.066823], [7.976666, 2.656167, 12.142896], [1.987685, 4.478997, 11.191094], [5.98177, 1.770077, 10.335254], [7.979255, 3.52569, 9.479414], [1.990274, 5.348521, 8.527612], [1.991424, 2.657906, 7.603685], [7.980799, 4.459005, 6.893369], [1.99757, 6.309438, 5.617713]]}, "relaxed_by_dft_angstrom": {"symbols": ["Al", "Al", "Al", "Al", "Al", "Al", "Al", "Al", "Al", "Al", "Al", "Al", "Al", "Al", "Al", "Al", "Al", "Al", "Al", "Al", "Al", "Al", "Al", "Al", "Al", "Al", "Al", "Al", "Al", "Al", "Al", "Al", "Al", "Al", "Al", "Al", "Al", "Al", "Al", "Al", "Al", "Al", "Al", "Al", "Al", "Al", "Al", "Al", "Al", "Al", "Al", "Al", "Al", "Al", "Al", "Al", "Al", "Al", "Al", "Al", "Al", "Al", "Al", "Al", "Al", "Al", "Al", "Al", "Al", "Al", "Al", "Al", "Al", "Al", "Al", "Al", "Al", "Al", "Al", "Al", "Al", "Al", "Al", "Al", "Al", "Al", "Al", "Al"], "cell": [[7.9864, 0.0, 0.0], [0.0, 8.929067, 0.0], [1.963323, -0.967316, 20.647925]], "positions": [[3.97259, 7.97898, 16.325213], [3.972203, 5.308927, 17.015453], [1.974022, 7.07277, 17.953382], [1.972997, 4.421212, 18.898987], [3.969067, 6.188509, 19.753048], [9.958331, -0.945848, 20.659217], [2.004673, 1.816178, 0.91746], [4.000743, 3.583476, 1.771521], [3.999718, 0.931918, 2.717126], [2.001537, 2.695761, 3.655055], [2.00115, 0.025707, 4.345295], [1.978063, 6.17674, 15.056726], [3.980667, 8.007582, 13.782592], [1.9841, 0.87279, 13.089037], [1.985766, 7.104908, 12.143829], [3.983712, 0.001213, 11.19996], [7.97837, 6.234611, 10.335254], [1.990027, 8.003474, 9.470548], [3.987973, 0.89978, 8.526679], [3.98964, 7.131898, 7.581471], [1.993072, -0.002894, 6.887916], [3.995676, 1.827947, 5.613782], [5.96919, 3.514447, 16.325213], [5.968803, 0.844393, 17.015453], [3.970622, 2.608236, 17.953382], [3.969597, -0.043322, 18.898987], [5.965667, 1.723976, 19.753048], [3.968531, 3.518686, 20.659217], [4.001273, 6.280712, 0.91746], [5.997343, 8.04801, 1.771521], [5.996318, 5.396451, 2.717126], [3.998137, 7.160294, 3.655055], [3.99775, 4.490241, 4.345295], [3.974663, 1.712207, 15.056726], [5.977267, 3.543048, 13.782592], [3.9807, 5.337323, 13.089037], [3.982366, 2.640374, 12.143829], [5.980312, 4.465747, 11.19996], [1.98857, 1.770077, 10.335254], [3.986627, 3.538941, 9.470548], [5.984573, 5.364313, 8.526679], [5.98624, 2.667364, 7.581471], [3.989672, 4.461639, 6.887916], [5.992276, 6.292481, 5.613782], [7.96579, 7.97898, 16.325213], [7.965403, 5.308927, 17.015453], [5.967222, 7.07277, 17.953382], [5.966197, 4.421212, 18.898987], [7.962267, 6.188509, 19.753048], [5.965131, -0.945848, 20.659217], [5.997873, 1.816178, 0.91746], [7.993943, 3.583476, 1.771521], [7.992918, 0.931918, 2.717126], [5.994737, 2.695761, 3.655055], [5.99435, 0.025707, 4.345295], [5.971263, 6.17674, 15.056726], [7.973867, 8.007582, 13.782592], [5.9773, 0.87279, 13.089037], [5.978966, 7.104908, 12.143829], [7.976912, 0.001213, 11.19996], [3.98517, 6.234611, 10.335254], [5.983227, 8.003474, 9.470548], [7.981173, 0.89978, 8.526679], [7.98284, 7.131898, 7.581471], [5.986272, -0.002894, 6.887916], [7.988876, 1.827947, 5.613782], [1.97599, 3.514447, 16.325213], [1.975603, 0.844393, 17.015453], [7.963822, 2.608236, 17.953382], [7.962797, -0.043322, 18.898987], [1.972467, 1.723976, 19.753048], [7.961731, 3.518686, 20.659217], [7.994473, 6.280712, 0.91746], [2.004143, 8.04801, 1.771521], [2.003118, 5.396451, 2.717126], [7.991337, 7.160294, 3.655055], [7.99095, 4.490241, 4.345295], [7.967863, 1.712207, 15.056726], [1.984067, 3.543048, 13.782592], [7.9739, 5.337323, 13.089037], [7.975566, 2.640374, 12.143829], [1.987112, 4.465747, 11.19996], [5.98177, 1.770077, 10.335254], [7.979827, 3.538941, 9.470548], [1.991373, 5.364313, 8.526679], [1.99304, 2.667364, 7.581471], [7.982872, 4.461639, 6.887916], [1.999076, 6.292481, 5.613782]]}}, {"cell": "Σ5(210) tilt boundary with one Cu", "site": "interstitial, 9 neighbours at 2.43–2.74 Å and the next at 3.35", "energy_from_the_grain_eV": -0.585, "dft_version": "0.2.0", "k_mesh": [6, 6, 3], "energy_eV": -54182.11940292144, "stress_GPa": [[0.9557, -0.0052, -0.014], [-0.0052, 0.6795, -0.0407], [-0.014, -0.0407, -0.7951]], "total_site_moment_bohr_magnetons": 0.0, "start_made_by": "relaxation in the learned potential PET-OMat", "start_angstrom": {"symbols": ["Al", "Al", "Al", "Al", "Al", "Al", "Al", "Al", "Al", "Al", "Al", "Al", "Al", "Al", "Al", "Al", "Al", "Al", "Al", "Al", "Al", "Al", "Al", "Al", "Al", "Al", "Al", "Al", "Al", "Al", "Al", "Al", "Al", "Al", "Al", "Al", "Al", "Al", "Al", "Al", "Al", "Al", "Al", "Al", "Al", "Al", "Al", "Al", "Al", "Al", "Al", "Al", "Al", "Al", "Al", "Al", "Al", "Al", "Al", "Al", "Al", "Al", "Al", "Al", "Al", "Al", "Al", "Al", "Al", "Al", "Al", "Al", "Al", "Al", "Al", "Al", "Al", "Al", "Al", "Al", "Al", "Al", "Al", "Al", "Al", "Al", "Al", "Al", "Cu"], "cell": [[7.9864, 0.0, 0.0], [0.0, 8.929067, 0.0], [1.963323, -0.967316, 20.647925]], "positions": [[3.966699, 7.983055, 16.333752], [3.966804, 5.310787, 17.013039], [1.96956, 7.073642, 17.949727], [1.970006, 4.420584, 18.879548], [3.968768, 6.190512, 19.74452], [9.955301, -0.94278, 20.638315], [2.002357, 1.825871, 0.894585], [3.997689, 3.586219, 1.756214], [3.994877, 0.93525, 2.656169], [1.990114, 2.685392, 3.636773], [2.038809, 0.039599, 4.322617], [1.979046, 6.187836, 15.066428], [3.983085, 8.018101, 13.798544], [1.987062, 0.885492, 13.112374], [1.991735, 7.118413, 12.163622], [3.986604, 0.013271, 11.235056], [7.981676, 6.233483, 10.410283], [1.994575, 8.021384, 9.494094], [3.991907, 0.92159, 8.598504], [3.992746, 7.127189, 7.531408], [2.042248, 0.029398, 6.92782], [3.997313, 1.78276, 5.622598], [5.964052, 3.521097, 16.335657], [5.964633, 0.847469, 17.010456], [3.965951, 2.61034, 17.949069], [3.96745, -0.039682, 18.892314], [5.962902, 1.728179, 19.737061], [3.972994, 3.522508, 20.649507], [3.998317, 6.291116, 0.935076], [5.992811, 8.050536, 1.758043], [5.981806, 5.388847, 2.71762], [3.996438, 7.14159, 3.715479], [3.993467, 4.444731, 4.350314], [3.971832, 1.723306, 15.068878], [5.977812, 3.558675, 13.79926], [3.983778, 5.353849, 13.095321], [3.986596, 2.652869, 12.171662], [5.973861, 4.480599, 11.219909], [1.992703, 1.792002, 10.371882], [3.99034, 3.553738, 9.496663], [5.976764, 5.372029, 8.539986], [5.999687, 2.672941, 7.611678], [3.99291, 4.428288, 6.898304], [6.041289, 6.264705, 5.622702], [7.960508, 7.983512, 16.333105], [7.962799, 5.311185, 17.009959], [5.963023, 7.071179, 17.946751], [5.963485, 4.427902, 18.901833], [7.956609, 6.190139, 19.742602], [5.961849, -0.947258, 20.633308], [5.994431, 1.825473, 0.894492], [7.991952, 3.598879, 1.757096], [7.989247, 0.939776, 2.6783], [6.00009, 2.684931, 3.634662], [5.945579, 0.040702, 4.319823], [5.966272, 6.188762, 15.066908], [7.976297, 8.020257, 13.797487], [5.978888, 0.884964, 13.113249], [5.978553, 7.118924, 12.162983], [7.980094, 0.017596, 11.23174], [3.988227, 6.260012, 10.326252], [5.984681, 8.021277, 9.494339], [7.983806, 0.925427, 8.578116], [7.983489, 7.104442, 7.755842], [5.942082, 0.026599, 6.92566], [7.987581, 1.893588, 5.621052], [1.970496, 3.514825, 16.326031], [1.971035, 0.846248, 17.011376], [7.960366, 2.610653, 17.949039], [7.959087, -0.03976, 18.891809], [1.969354, 1.731017, 19.739869], [7.951603, 3.522313, 20.649272], [7.991789, 6.266397, 0.85842], [2.002017, 8.050789, 1.760033], [2.010448, 5.390564, 2.719601], [7.986535, 7.114721, 3.494622], [7.986171, 4.482606, 4.343507], [7.965521, 1.723234, 15.067157], [1.988279, 3.559618, 13.792872], [7.974885, 5.346253, 13.123922], [7.977842, 2.657954, 12.167483], [2.000584, 4.48114, 11.217464], [5.984588, 1.791481, 10.372104], [7.983308, 3.569028, 9.498165], [2.005318, 5.373534, 8.537889], [1.985891, 2.674242, 7.612441], [7.985368, 4.471166, 6.905659], [1.94466, 6.265611, 5.622554], [7.985754, 8.239861, 5.629538]]}, "relaxed_by_dft_angstrom": {"symbols": ["Al", "Al", "Al", "Al", "Al", "Al", "Al", "Al", "Al", "Al", "Al", "Al", "Al", "Al", "Al", "Al", "Al", "Al", "Al", "Al", "Al", "Al", "Al", "Al", "Al", "Al", "Al", "Al", "Al", "Al", "Al", "Al", "Al", "Al", "Al", "Al", "Al", "Al", "Al", "Al", "Al", "Al", "Al", "Al", "Al", "Al", "Al", "Al", "Al", "Al", "Al", "Al", "Al", "Al", "Al", "Al", "Al", "Al", "Al", "Al", "Al", "Al", "Al", "Al", "Al", "Al", "Al", "Al", "Al", "Al", "Al", "Al", "Al", "Al", "Al", "Al", "Al", "Al", "Al", "Al", "Al", "Al", "Al", "Al", "Al", "Al", "Al", "Al", "Cu"], "cell": [[7.9864, 0.0, 0.0], [0.0, 8.929067, 0.0], [1.963323, -0.967316, 20.647925]], "positions": [[3.968247, 7.973679, 16.336193], [3.967532, 5.307012, 17.015748], [1.969889, 7.076636, 17.951749], [1.969197, 4.426815, 18.87875], [3.971964, 6.192909, 19.740661], [9.953979, -0.942937, 20.635397], [1.999003, 1.819906, 0.892038], [3.998277, 3.575092, 1.755756], [3.997856, 0.939218, 2.663562], [1.988329, 2.688797, 3.631159], [2.040819, 0.044314, 4.32164], [1.980709, 6.180515, 15.065572], [3.983509, 8.018528, 13.802586], [1.987463, 0.888801, 13.11102], [1.994967, 7.122026, 12.17047], [3.986786, 0.016691, 11.233323], [7.979048, 6.235467, 10.412334], [1.997198, 8.018319, 9.509307], [3.989039, 0.914146, 8.59435], [3.989958, 7.120619, 7.571642], [2.039576, 0.023815, 6.927515], [3.993977, 1.786898, 5.624906], [5.965805, 3.513748, 16.337843], [5.966017, 0.840542, 17.012229], [3.965603, 2.609887, 17.949065], [3.966407, -0.033675, 18.890301], [5.961569, 1.727054, 19.735287], [3.968305, 3.51993, 20.646022], [3.998383, 6.280143, 0.923302], [5.987239, 8.048792, 1.746068], [5.984259, 5.383032, 2.710726], [3.99557, 7.14468, 3.678716], [3.996546, 4.452984, 4.349408], [3.974412, 1.712549, 15.066395], [5.974692, 3.562209, 13.801924], [3.984107, 5.354853, 13.09351], [3.986399, 2.652525, 12.176548], [5.975164, 4.482962, 11.222563], [1.988654, 1.788873, 10.377521], [3.988604, 3.544299, 9.502722], [5.975813, 5.362316, 8.540189], [5.997111, 2.662814, 7.627204], [3.989109, 4.425965, 6.898179], [6.043021, 6.318124, 5.615058], [7.963698, 7.978241, 16.329979], [7.964794, 5.309052, 17.009674], [5.96499, 7.071196, 17.944612], [5.962676, 4.426941, 18.900809], [7.951254, 6.192809, 19.736984], [5.961646, -0.946975, 20.639563], [5.996276, 1.819746, 0.890635], [7.989666, 3.584444, 1.756839], [7.99122, 0.93196, 2.677811], [6.00485, 2.689765, 3.632623], [5.95338, 0.044563, 4.319272], [5.969057, 6.186543, 15.064797], [7.977091, 8.020385, 13.793141], [5.979596, 0.889614, 13.11399], [5.975109, 7.121601, 12.171009], [7.978669, 0.025912, 11.233116], [3.988201, 6.253587, 10.337598], [5.979713, 8.018455, 9.508471], [7.981866, 0.908019, 8.575606], [7.982406, 7.101944, 7.769836], [5.942774, 0.021661, 6.926031], [7.988167, 1.910074, 5.619801], [1.972898, 3.509622, 16.325049], [1.97344, 0.84612, 17.009629], [7.962081, 2.611299, 17.947715], [7.958517, -0.033343, 18.887923], [1.96835, 1.735796, 19.7358], [7.953512, 3.519913, 20.644604], [7.989706, 6.263468, 0.853883], [2.008032, 8.048756, 1.747341], [2.010852, 5.381781, 2.709904], [7.991029, 7.120995, 3.474605], [7.990374, 4.497507, 4.34234], [7.96884, 1.717424, 15.066561], [1.992203, 3.561538, 13.794096], [7.97577, 5.352679, 13.120502], [7.976881, 2.666323, 12.17764], [1.997136, 4.484357, 11.220374], [5.986259, 1.788253, 10.377327], [7.980517, 3.555306, 9.502251], [2.000542, 5.363081, 8.539756], [1.980206, 2.664743, 7.628008], [7.981243, 4.475684, 6.903502], [1.94463, 6.315798, 5.617453], [7.987586, 8.250038, 5.624297]]}}, {"cell": "Σ5(210) tilt boundary with one Cu", "site": "in place of one Al, 0.4 Å from site 1, with like sites only 2.54 Å apart, 9 neighbours at 2.45–2.73 Å and the next at 3.62", "energy_from_the_grain_eV": -0.306, "dft_version": "0.2.0", "k_mesh": [6, 6, 3], "energy_eV": -53641.42290409637, "stress_GPa": [[1.4977, -0.0064, -0.0432], [-0.0064, 1.4398, 0.3825], [-0.0432, 0.3825, 0.5928]], "total_site_moment_bohr_magnetons": 0.0, "start_made_by": "relaxation in the learned potential PET-OMat", "start_angstrom": {"symbols": ["Al", "Al", "Al", "Al", "Al", "Al", "Al", "Al", "Al", "Al", "Al", "Al", "Al", "Al", "Al", "Al", "Al", "Al", "Al", "Al", "Al", "Al", "Al", "Al", "Al", "Al", "Al", "Al", "Al", "Al", "Al", "Al", "Al", "Al", "Al", "Al", "Al", "Al", "Al", "Al", "Al", "Al", "Al", "Al", "Al", "Al", "Al", "Al", "Al", "Al", "Al", "Al", "Al", "Al", "Cu", "Al", "Al", "Al", "Al", "Al", "Al", "Al", "Al", "Al", "Al", "Al", "Al", "Al", "Al", "Al", "Al", "Al", "Al", "Al", "Al", "Al", "Al", "Al", "Al", "Al", "Al", "Al", "Al", "Al", "Al", "Al", "Al", "Al"], "cell": [[7.9864, 0.0, 0.0], [0.0, 8.929067, 0.0], [1.963323, -0.967316, 20.647925]], "positions": [[3.972192, 8.034082, 16.323745], [3.971777, 5.368881, 17.025502], [1.974577, 7.152718, 17.975374], [1.974505, 4.516791, 18.926953], [3.97027, 6.289879, 19.768432], [9.942097, -0.836929, 20.710322], [2.003915, 1.942763, 0.929076], [3.991492, 3.735149, 1.801773], [3.996739, 1.053258, 2.738865], [1.998609, 2.762344, 3.674887], [1.996438, 0.038877, 4.315484], [1.973994, 6.170212, 15.050057], [3.990424, 7.939079, 13.768722], [1.984473, 0.793292, 13.068106], [1.986927, 7.017107, 12.132718], [3.988583, -0.102319, 11.157649], [7.977624, 6.125844, 10.298319], [1.991944, 7.892193, 9.432843], [4.052703, 0.734873, 8.423576], [3.998668, 6.99317, 7.504932], [1.995623, -0.108276, 6.854294], [3.997706, 1.709547, 5.565923], [5.973179, 3.571061, 16.333897], [5.969115, 0.907061, 17.036585], [3.970028, 2.687805, 17.97125], [3.970636, 0.038728, 18.919676], [5.963374, 1.827493, 19.779997], [3.968819, 3.640328, 20.685068], [4.016833, 6.425268, 0.99682], [5.996365, 8.198451, 1.917745], [5.995214, 5.57631, 2.785673], [4.283055, 7.42469, 4.123138], [3.949163, 4.601849, 4.350506], [3.976098, 1.701367, 15.045248], [5.978533, 3.468646, 13.781566], [3.985551, 5.265225, 13.073471], [3.981711, 2.547448, 12.122976], [5.981286, 4.362948, 11.19877], [1.990335, 1.638265, 10.300156], [3.992579, 3.40357, 9.456127], [5.985732, 5.193196, 8.524458], [5.986826, 2.483213, 7.493216], [3.957012, 4.262136, 6.881136], [5.988577, 5.854657, 5.780635], [7.965108, 8.034298, 16.326207], [7.965908, 5.37538, 17.046644], [5.967451, 7.152085, 17.974795], [5.967521, 4.516801, 18.928238], [7.963759, 6.299155, 19.798979], [5.98373, -0.83632, 20.708838], [5.997889, 1.963116, 0.934125], [8.003505, 3.734954, 1.803268], [7.987835, 1.051532, 2.74099], [5.993225, 2.892919, 3.649983], [5.985574, 0.491642, 4.230975], [5.974373, 6.167772, 15.050437], [7.964278, 7.938149, 13.769773], [5.977885, 0.800479, 13.052256], [5.979573, 7.025918, 12.093958], [7.97525, -0.103223, 11.157423], [3.988866, 6.125683, 10.30051], [5.98588, 7.878106, 9.36771], [7.920575, 0.73401, 8.422777], [7.977715, 6.992984, 7.501097], [5.987573, -0.285335, 6.534562], [7.981314, 1.708662, 5.56682], [1.970438, 3.571317, 16.330385], [1.975842, 0.906307, 17.033026], [7.964765, 2.688057, 17.98077], [7.964737, 0.043344, 18.918986], [1.976332, 1.826534, 19.779438], [7.962919, 3.652129, 20.6936], [7.979099, 6.425422, 0.997585], [2.005165, 8.170368, 1.789176], [2.001077, 5.617353, 2.783824], [7.693604, 7.428417, 4.136268], [8.032541, 4.604994, 4.351546], [7.966252, 1.697346, 15.044153], [1.98292, 3.471416, 13.776982], [7.97008, 5.265582, 13.068938], [7.977832, 2.54633, 12.121584], [1.988746, 4.366513, 11.185796], [5.982982, 1.644736, 10.282922], [7.97641, 3.402433, 9.456214], [1.992278, 5.254049, 8.514179], [1.994337, 2.519343, 7.600152], [8.016607, 4.259824, 6.881223], [1.999476, 6.252433, 5.614653]]}, "relaxed_by_dft_angstrom": {"symbols": ["Al", "Al", "Al", "Al", "Al", "Al", "Al", "Al", "Al", "Al", "Al", "Al", "Al", "Al", "Al", "Al", "Al", "Al", "Al", "Al", "Al", "Al", "Al", "Al", "Al", "Al", "Al", "Al", "Al", "Al", "Al", "Al", "Al", "Al", "Al", "Al", "Al", "Al", "Al", "Al", "Al", "Al", "Al", "Al", "Al", "Al", "Al", "Al", "Al", "Al", "Al", "Al", "Al", "Al", "Cu", "Al", "Al", "Al", "Al", "Al", "Al", "Al", "Al", "Al", "Al", "Al", "Al", "Al", "Al", "Al", "Al", "Al", "Al", "Al", "Al", "Al", "Al", "Al", "Al", "Al", "Al", "Al", "Al", "Al", "Al", "Al", "Al", "Al"], "cell": [[7.9864, 0.0, 0.0], [0.0, 8.929067, 0.0], [1.963323, -0.967316, 20.647925]], "positions": [[3.973196, 8.053675, 16.322218], [3.97265, 5.393525, 17.043596], [1.977583, 7.17684, 17.982201], [1.97543, 4.541632, 18.934314], [3.970094, 6.312319, 19.799271], [9.951305, -0.818729, 20.706632], [2.005175, 1.945596, 0.943974], [3.995374, 3.721809, 1.798654], [4.017708, 1.068892, 2.742366], [2.001549, 2.806097, 3.684753], [2.002316, 0.138782, 4.339181], [1.976435, 6.165836, 15.057716], [3.988338, 7.90785, 13.768478], [1.982987, 0.769013, 13.076352], [1.984994, 6.994077, 12.134291], [3.986481, -0.12378, 11.164944], [7.976875, 6.102799, 10.314181], [1.989141, 7.871307, 9.444428], [4.035256, 0.728308, 8.445316], [3.997306, 6.977087, 7.547195], [1.990741, -0.140187, 6.863478], [4.042435, 1.724427, 5.576279], [5.970167, 3.59697, 16.334275], [5.967461, 0.92957, 17.038833], [3.971091, 2.713699, 17.977744], [3.970902, 0.061181, 18.923232], [5.961938, 1.848822, 19.775719], [3.96927, 3.655464, 20.697909], [4.009237, 6.434014, 1.007093], [5.997686, 8.203401, 1.874412], [5.996808, 5.530668, 2.752956], [4.160997, 7.381245, 3.882512], [3.978886, 4.620863, 4.34742], [3.974818, 1.699752, 15.052178], [5.977957, 3.440655, 13.78209], [3.984397, 5.239437, 13.077939], [3.978343, 2.522661, 12.130597], [5.979505, 4.338123, 11.192316], [1.987839, 1.621708, 10.3081], [3.983862, 3.38649, 9.457896], [5.98316, 5.187271, 8.518252], [5.983769, 2.490097, 7.554248], [3.973486, 4.266952, 6.869211], [5.990211, 6.018467, 5.728873], [7.965651, 8.051893, 16.32702], [7.966095, 5.398243, 17.055911], [5.965194, 7.176042, 17.981808], [5.965547, 4.541458, 18.935606], [7.963552, 6.314358, 19.807685], [5.974478, -0.819047, 20.706145], [5.99882, 1.96913, 0.922311], [8.001393, 3.721808, 1.799687], [7.975077, 1.068799, 2.744416], [5.995088, 2.846371, 3.665121], [5.994074, 0.379345, 4.219393], [5.976141, 6.1624, 15.054074], [7.965375, 7.907746, 13.77095], [5.978103, 0.777275, 13.065783], [5.978727, 7.00161, 12.105431], [7.973791, -0.125147, 11.166038], [3.985674, 6.103024, 10.31482], [5.983113, 7.86493, 9.386813], [7.931915, 0.727891, 8.44722], [7.97343, 6.975191, 7.547442], [5.98588, -0.233422, 6.587339], [7.936317, 1.718294, 5.579359], [1.974944, 3.59785, 16.332594], [1.977779, 0.929273, 17.038111], [7.964797, 2.71557, 17.975201], [7.963791, 0.067909, 18.916465], [1.978485, 1.848691, 19.775396], [7.963425, 3.660781, 20.690308], [7.988149, 6.434413, 1.007617], [2.005422, 8.176138, 1.829239], [2.003331, 5.593803, 2.781962], [7.828233, 7.380617, 3.88142], [8.011037, 4.620638, 4.348099], [7.970414, 1.693121, 15.050057], [1.982179, 3.443472, 13.779623], [7.969966, 5.239869, 13.073549], [7.978343, 2.523468, 12.127715], [1.986845, 4.342889, 11.1852], [5.981432, 1.626803, 10.307865], [7.980134, 3.385582, 9.458024], [1.98971, 5.228702, 8.507978], [1.990866, 2.503123, 7.59228], [7.994075, 4.26306, 6.86853], [1.99858, 6.266612, 5.616202]]}}, {"cell": "Σ5(210) tilt boundary with one Cu", "site": "in place of one Al, 0.3 Å from site 1, with like sites only 2.54 Å apart, 9 neighbours at 2.45–2.78 Å and the next at 3.51", "energy_from_the_grain_eV": -0.304, "dft_version": "0.2.0", "k_mesh": [6, 6, 3], "energy_eV": -53641.42482918451, "stress_GPa": [[1.4846, -0.008, -0.0344], [-0.008, 1.4574, -0.3737], [-0.0344, -0.3737, 0.5309]], "total_site_moment_bohr_magnetons": 0.0, "start_made_by": "relaxation in the learned potential PET-OMat", "start_angstrom": {"symbols": ["Al", "Al", "Al", "Al", "Al", "Al", "Al", "Al", "Al", "Al", "Al", "Al", "Cu", "Al", "Al", "Al", "Al", "Al", "Al", "Al", "Al", "Al", "Al", "Al", "Al", "Al", "Al", "Al", "Al", "Al", "Al", "Al", "Al", "Al", "Al", "Al", "Al", "Al", "Al", "Al", "Al", "Al", "Al", "Al", "Al", "Al", "Al", "Al", "Al", "Al", "Al", "Al", "Al", "Al", "Al", "Al", "Al", "Al", "Al", "Al", "Al", "Al", "Al", "Al", "Al", "Al", "Al", "Al", "Al", "Al", "Al", "Al", "Al", "Al", "Al", "Al", "Al", "Al", "Al", "Al", "Al", "Al", "Al", "Al", "Al", "Al", "Al", "Al"], "cell": [[7.9864, 0.0, 0.0], [0.0, 8.929067, 0.0], [1.963323, -0.967316, 20.647925]], "positions": [[3.975308, 8.221622, 16.007979], [3.973151, 5.46977, 16.941487], [2.033052, 7.215094, 17.855282], [1.981268, 4.539119, 18.891031], [3.971055, 6.297809, 19.711106], [9.964606, -0.864449, 20.62171], [2.006171, 1.878244, 0.878349], [4.00094, 3.637495, 1.766119], [3.99831, 0.973521, 2.706611], [2.001592, 2.723658, 3.641226], [1.998566, 0.054789, 4.352591], [1.990044, 6.272772, 15.010749], [3.975331, 7.605187, 13.65611], [2.202645, 0.655221, 13.427161], [1.98704, 7.002057, 12.166082], [3.982259, -0.131773, 11.32666], [7.978062, 6.132068, 10.350435], [2.004869, 7.915561, 9.513758], [3.988103, 0.80581, 8.578778], [3.989619, 7.056221, 7.605847], [1.999071, -0.068294, 6.906653], [3.993817, 1.803849, 5.626912], [5.998183, 3.683284, 16.329726], [5.962835, 0.963607, 16.950916], [3.971912, 2.754433, 17.951356], [3.97202, 0.059922, 18.806258], [5.963405, 1.814238, 19.726396], [3.970682, 3.603435, 20.66041], [4.003273, 6.354907, 0.903619], [5.99808, 8.108936, 1.762304], [5.995557, 5.439591, 2.712831], [3.997794, 7.191762, 3.650429], [3.995277, 4.515322, 4.358408], [3.973156, 2.071044, 15.18736], [6.006602, 3.460207, 13.794152], [3.978718, 5.183107, 13.088584], [3.980796, 2.504761, 12.203629], [5.986778, 4.344076, 11.229968], [1.999922, 1.646169, 10.425645], [3.987885, 3.422482, 9.503724], [5.98748, 5.277894, 8.552547], [5.988772, 2.587475, 7.615022], [3.989703, 4.386656, 6.908884], [5.991785, 6.277157, 5.61744], [7.966296, 8.070084, 16.300512], [7.96669, 5.434368, 17.035649], [5.911987, 7.214755, 17.856898], [5.962857, 4.539099, 18.891568], [7.964251, 6.300219, 19.72418], [5.962831, -0.863956, 20.62305], [5.999157, 1.883696, 0.90302], [7.995812, 3.637535, 1.763715], [7.99431, 0.973001, 2.703764], [5.994007, 2.726262, 3.648638], [5.993053, 0.057327, 4.355059], [5.956516, 6.272742, 15.011134], [7.970343, 7.973581, 13.766456], [5.749277, 0.654017, 13.431735], [5.971668, 7.002331, 12.167962], [7.978226, -0.097382, 11.239683], [3.984566, 6.109626, 10.352839], [5.969215, 7.915256, 9.515852], [7.980873, 0.812536, 8.553066], [7.983221, 7.062923, 7.604886], [5.97931, -0.069682, 6.908529], [7.988391, 1.812011, 5.612923], [1.949314, 3.682825, 16.328775], [1.983827, 0.963488, 16.947771], [7.96553, 2.700337, 17.948901], [7.965326, 0.048409, 18.868044], [1.979224, 1.8138, 19.724975], [7.963172, 3.598697, 20.648676], [7.994725, 6.354868, 0.902761], [2.005226, 8.107026, 1.754897], [2.003268, 5.441997, 2.715444], [7.990315, 7.191677, 3.648613], [7.989706, 4.515792, 4.353993], [7.966074, 1.735817, 15.050238], [1.950342, 3.46068, 13.793394], [7.972853, 5.276717, 13.102768], [7.974711, 2.45981, 12.213863], [1.980862, 4.343462, 11.22861], [5.97017, 1.645295, 10.42823], [7.979494, 3.434457, 9.501137], [1.988247, 5.277594, 8.552229], [1.990927, 2.588064, 7.615975], [7.982352, 4.392168, 6.904441], [1.996529, 6.276021, 5.62034]]}, "relaxed_by_dft_angstrom": {"symbols": ["Al", "Al", "Al", "Al", "Al", "Al", "Al", "Al", "Al", "Al", "Al", "Al", "Cu", "Al", "Al", "Al", "Al", "Al", "Al", "Al", "Al", "Al", "Al", "Al", "Al", "Al", "Al", "Al", "Al", "Al", "Al", "Al", "Al", "Al", "Al", "Al", "Al", "Al", "Al", "Al", "Al", "Al", "Al", "Al", "Al", "Al", "Al", "Al", "Al", "Al", "Al", "Al", "Al", "Al", "Al", "Al", "Al", "Al", "Al", "Al", "Al", "Al", "Al", "Al", "Al", "Al", "Al", "Al", "Al", "Al", "Al", "Al", "Al", "Al", "Al", "Al", "Al", "Al", "Al", "Al", "Al", "Al", "Al", "Al", "Al", "Al", "Al", "Al"], "cell": [[7.9864, 0.0, 0.0], [0.0, 8.929067, 0.0], [1.963323, -0.967316, 20.647925]], "positions": [[3.973, 8.162958, 16.063533], [3.971678, 5.44501, 16.995667], [2.01345, 7.206614, 17.884107], [1.968949, 4.544117, 18.890428], [3.969231, 6.300511, 19.731206], [9.962263, -0.854299, 20.63022], [2.00524, 1.89072, 0.886465], [4.001345, 3.65246, 1.762176], [3.999359, 0.995142, 2.705813], [2.001172, 2.748473, 3.637759], [2.004401, 0.082502, 4.350468], [2.025889, 6.253155, 15.013351], [3.980394, 7.685816, 13.657543], [2.124795, 0.677141, 13.29534], [2.004616, 6.995841, 12.177589], [3.983394, -0.13315, 11.302138], [7.977785, 6.12992, 10.364143], [1.999294, 7.894264, 9.514583], [3.985721, 0.783725, 8.584041], [3.98721, 7.036471, 7.60787], [1.992164, -0.083184, 6.90616], [3.99442, 1.809678, 5.623757], [5.985761, 3.672167, 16.317231], [5.96282, 0.968833, 16.981877], [3.970625, 2.753708, 17.947169], [3.970193, 0.067241, 18.818881], [5.963387, 1.825587, 19.73147], [3.968534, 3.61419, 20.649475], [4.005255, 6.364857, 0.906796], [5.99729, 8.121263, 1.765673], [5.998942, 5.458868, 2.711902], [4.001627, 7.215804, 3.653907], [3.997894, 4.542882, 4.347573], [3.974328, 1.928622, 15.154496], [5.991325, 3.432311, 13.787368], [3.982129, 5.217649, 13.093872], [3.982782, 2.525917, 12.184353], [5.985085, 4.358239, 11.221745], [1.994807, 1.640273, 10.423996], [3.985146, 3.417472, 9.503096], [5.98536, 5.253235, 8.543955], [5.983702, 2.564549, 7.632623], [3.986402, 4.360508, 6.896439], [5.993176, 6.286328, 5.622972], [7.965096, 8.086663, 16.305808], [7.965282, 5.442298, 17.022022], [5.92635, 7.208458, 17.883807], [5.969462, 4.54503, 18.890092], [7.961579, 6.302864, 19.730162], [5.960897, -0.853463, 20.630902], [5.997886, 1.895585, 0.904732], [7.995055, 3.653325, 1.762191], [7.996711, 0.991898, 2.702419], [5.998815, 2.752395, 3.648973], [5.996978, 0.084575, 4.351574], [5.929057, 6.257436, 15.015261], [7.974267, 7.918743, 13.774265], [5.833769, 0.674997, 13.304384], [5.960283, 6.99646, 12.178321], [7.976151, -0.104561, 11.24977], [3.984763, 6.106492, 10.342176], [5.971078, 7.89407, 9.514775], [7.979922, 0.78734, 8.57264], [7.981208, 7.04372, 7.618705], [5.98227, -0.084326, 6.906858], [7.989625, 1.819705, 5.620964], [1.957726, 3.67056, 16.316243], [1.982577, 0.967701, 16.983082], [7.964285, 2.713603, 17.940096], [7.962637, 0.059449, 18.875595], [1.975034, 1.825214, 19.733272], [7.961586, 3.61021, 20.646851], [7.990768, 6.36518, 0.907134], [2.005483, 8.120354, 1.761896], [2.003984, 5.463127, 2.70836], [7.991659, 7.216072, 3.654329], [7.996836, 4.544812, 4.350955], [7.971473, 1.72498, 15.053036], [1.970306, 3.434856, 13.786], [7.973472, 5.254474, 13.113065], [7.974425, 2.480533, 12.204021], [1.981736, 4.358176, 11.221068], [5.973228, 1.640036, 10.423502], [7.978557, 3.417109, 9.511157], [1.986468, 5.253204, 8.544197], [1.991358, 2.564698, 7.633568], [7.980335, 4.368861, 6.902721], [1.997768, 6.287866, 5.625268]]}}, {"cell": "clean Σ9(221) tilt boundary", "dft_version": "0.2.0", "k_mesh": [6, 6, 2], "energy_eV": -51873.95274300951, "stress_GPa": [[0.6653, -0.0, -0.0], [-0.0, 0.4298, -0.0756], [-0.0, -0.0756, -0.1205]], "total_site_moment_bohr_magnetons": 0.0, "start_made_by": "relaxation in the learned potential PET-OMat", "start_angstrom": {"symbols": ["Al", "Al", "Al", "Al", "Al", "Al", "Al", "Al", "Al", "Al", "Al", "Al", "Al", "Al", "Al", "Al", "Al", "Al", "Al", "Al", "Al", "Al", "Al", "Al", "Al", "Al", "Al", "Al", "Al", "Al", "Al", "Al", "Al", "Al", "Al", "Al", "Al", "Al", "Al", "Al", "Al", "Al", "Al", "Al", "Al", "Al", "Al", "Al", "Al", "Al", "Al", "Al", "Al", "Al", "Al", "Al", "Al", "Al", "Al", "Al", "Al", "Al", "Al", "Al", "Al", "Al", "Al", "Al", "Al", "Al", "Al", "Al", "Al", "Al", "Al", "Al", "Al", "Al", "Al", "Al", "Al", "Al", "Al", "Al", "Al", "Al", "Al", "Al", "Al", "Al", "Al", "Al", "Al", "Al", "Al", "Al"], "cell": [[8.470856, 0.0, 0.0], [0.0, 8.470856, 0.0], [-0.0, -1.976533, 22.169873]], "positions": [[0.696981, 6.234235, 17.330133], [2.10879, 0.186205, 16.924385], [0.696981, 1.96728, 18.621892], [2.10879, 4.391044, 18.980704], [0.696981, -1.683618, 19.920353], [2.10879, 0.587889, 20.543976], [0.696981, 2.988031, 21.191383], [2.10879, 5.304702, 21.759375], [0.696981, 1.185464, 0.437215], [2.10879, 3.502134, 1.005208], [0.696981, 5.902277, 1.652615], [2.10879, 8.173784, 2.276238], [0.696981, 2.099122, 3.215887], [2.10879, 4.522885, 3.574698], [0.696981, 6.30396, 5.272205], [2.10879, 0.255931, 4.866457], [0.696981, 2.575184, 16.034259], [2.10879, 4.859469, 15.412936], [0.696981, -1.197228, 14.764753], [2.10879, 1.113983, 14.130154], [0.696981, 3.473735, 13.374828], [2.10879, 5.840253, 12.779496], [0.696981, -0.286709, 12.099228], [2.10879, 2.048191, 11.437266], [0.696981, 4.441974, 10.759324], [2.10879, 6.776875, 10.097363], [0.696981, 0.649913, 9.417095], [2.10879, 3.016431, 8.821762], [0.696981, 5.376183, 8.066436], [2.10879, 7.687393, 7.431838], [0.696981, 1.630697, 6.783655], [2.10879, 3.914982, 6.162332], [3.5206, 6.234235, 17.330133], [4.932409, 0.186205, 16.924385], [3.5206, 1.96728, 18.621892], [4.932409, 4.391044, 18.980704], [3.5206, -1.683618, 19.920353], [4.932409, 0.587889, 20.543976], [3.5206, 2.988031, 21.191383], [4.932409, 5.304702, 21.759375], [3.5206, 1.185464, 0.437215], [4.932409, 3.502134, 1.005208], [3.5206, 5.902277, 1.652615], [4.932409, 8.173784, 2.276238], [3.5206, 2.099122, 3.215887], [4.932409, 4.522885, 3.574698], [3.5206, 6.30396, 5.272205], [4.932409, 0.255931, 4.866457], [3.5206, 2.575184, 16.034259], [4.932409, 4.859469, 15.412936], [3.5206, -1.197228, 14.764753], [4.932409, 1.113983, 14.130154], [3.5206, 3.473735, 13.374828], [4.932409, 5.840253, 12.779496], [3.5206, -0.286709, 12.099228], [4.932409, 2.048191, 11.437266], [3.5206, 4.441974, 10.759324], [4.932409, 6.776875, 10.097363], [3.5206, 0.649913, 9.417095], [4.932409, 3.016431, 8.821762], [3.5206, 5.376183, 8.066436], [4.932409, 7.687393, 7.431838], [3.5206, 1.630697, 6.783655], [4.932409, 3.914982, 6.162332], [6.344218, 6.234235, 17.330133], [7.756028, 0.186205, 16.924385], [6.344218, 1.96728, 18.621892], [7.756028, 4.391044, 18.980704], [6.344218, -1.683618, 19.920353], [7.756028, 0.587889, 20.543976], [6.344218, 2.988031, 21.191383], [7.756028, 5.304702, 21.759375], [6.344218, 1.185464, 0.437215], [7.756028, 3.502134, 1.005208], [6.344218, 5.902277, 1.652615], [7.756028, 8.173784, 2.276238], [6.344218, 2.099122, 3.215887], [7.756028, 4.522885, 3.574698], [6.344218, 6.30396, 5.272205], [7.756028, 0.255931, 4.866457], [6.344218, 2.575184, 16.034259], [7.756028, 4.859469, 15.412936], [6.344218, -1.197228, 14.764753], [7.756028, 1.113983, 14.130154], [6.344218, 3.473735, 13.374828], [7.756028, 5.840253, 12.779496], [6.344218, -0.286709, 12.099228], [7.756028, 2.048191, 11.437266], [6.344218, 4.441974, 10.759324], [7.756028, 6.776875, 10.097363], [6.344218, 0.649913, 9.417095], [7.756028, 3.016431, 8.821762], [6.344218, 5.376183, 8.066436], [7.756028, 7.687393, 7.431838], [6.344218, 1.630697, 6.783655], [7.756028, 3.914982, 6.162332]]}, "relaxed_by_dft_angstrom": {"symbols": ["Al", "Al", "Al", "Al", "Al", "Al", "Al", "Al", "Al", "Al", "Al", "Al", "Al", "Al", "Al", "Al", "Al", "Al", "Al", "Al", "Al", "Al", "Al", "Al", "Al", "Al", "Al", "Al", "Al", "Al", "Al", "Al", "Al", "Al", "Al", "Al", "Al", "Al", "Al", "Al", "Al", "Al", "Al", "Al", "Al", "Al", "Al", "Al", "Al", "Al", "Al", "Al", "Al", "Al", "Al", "Al", "Al", "Al", "Al", "Al", "Al", "Al", "Al", "Al", "Al", "Al", "Al", "Al", "Al", "Al", "Al", "Al", "Al", "Al", "Al", "Al", "Al", "Al", "Al", "Al", "Al", "Al", "Al", "Al", "Al", "Al", "Al", "Al", "Al", "Al", "Al", "Al", "Al", "Al", "Al", "Al"], "cell": [[8.470856, 0.0, 0.0], [0.0, 8.470856, 0.0], [0.0, -1.976533, 22.169873]], "positions": [[0.696981, 6.229001, 17.336479], [2.10879, 0.177222, 16.872557], [0.696981, 1.940327, 18.605692], [2.10879, 4.371226, 19.00581], [0.696981, -1.684727, 19.921226], [2.10879, 0.599334, 20.554629], [0.696981, 2.985345, 21.175423], [2.10879, 5.308832, 21.767718], [0.696981, 1.181334, 0.428872], [2.10879, 3.50482, 1.021167], [0.696981, 5.890831, 1.641961], [2.10879, 8.174893, 2.275364], [0.696981, 2.118939, 3.190781], [2.10879, 4.549839, 3.590899], [0.696981, 6.312944, 5.324033], [2.10879, 0.261165, 4.860111], [0.696981, 2.576846, 16.02574], [2.10879, 4.871409, 15.406802], [0.696981, -1.206397, 14.759712], [2.10879, 1.113511, 14.11714], [0.696981, 3.477314, 13.383515], [2.10879, 5.834682, 12.773413], [0.696981, -0.284554, 12.097152], [2.10879, 2.055143, 11.438552], [0.696981, 4.435023, 10.758039], [2.10879, 6.774719, 10.099438], [0.696981, 0.655483, 9.423177], [2.10879, 3.012851, 8.813076], [0.696981, 5.376655, 8.079451], [2.10879, 7.696562, 7.436878], [0.696981, 1.618757, 6.789789], [2.10879, 3.913319, 6.170851], [3.5206, 6.229001, 17.336479], [4.932409, 0.177222, 16.872557], [3.5206, 1.940327, 18.605692], [4.932409, 4.371226, 19.00581], [3.5206, -1.684727, 19.921226], [4.932409, 0.599334, 20.554629], [3.5206, 2.985345, 21.175423], [4.932409, 5.308832, 21.767718], [3.5206, 1.181334, 0.428872], [4.932409, 3.50482, 1.021167], [3.5206, 5.890831, 1.641961], [4.932409, 8.174893, 2.275364], [3.5206, 2.118939, 3.190781], [4.932409, 4.549839, 3.590899], [3.5206, 6.312944, 5.324033], [4.932409, 0.261165, 4.860111], [3.5206, 2.576846, 16.02574], [4.932409, 4.871409, 15.406802], [3.5206, -1.206397, 14.759712], [4.932409, 1.113511, 14.11714], [3.5206, 3.477314, 13.383515], [4.932409, 5.834682, 12.773413], [3.5206, -0.284554, 12.097152], [4.932409, 2.055143, 11.438552], [3.5206, 4.435023, 10.758039], [4.932409, 6.774719, 10.099438], [3.5206, 0.655483, 9.423177], [4.932409, 3.012851, 8.813076], [3.5206, 5.376655, 8.079451], [4.932409, 7.696562, 7.436878], [3.5206, 1.618757, 6.789789], [4.932409, 3.913319, 6.170851], [6.344218, 6.229001, 17.336479], [7.756028, 0.177222, 16.872557], [6.344218, 1.940327, 18.605692], [7.756028, 4.371226, 19.00581], [6.344218, -1.684727, 19.921226], [7.756028, 0.599334, 20.554629], [6.344218, 2.985345, 21.175423], [7.756028, 5.308832, 21.767718], [6.344218, 1.181334, 0.428872], [7.756028, 3.50482, 1.021167], [6.344218, 5.890831, 1.641961], [7.756028, 8.174893, 2.275364], [6.344218, 2.118939, 3.190781], [7.756028, 4.549839, 3.590899], [6.344218, 6.312944, 5.324033], [7.756028, 0.261165, 4.860111], [6.344218, 2.576846, 16.02574], [7.756028, 4.871409, 15.406802], [6.344218, -1.206397, 14.759712], [7.756028, 1.113511, 14.11714], [6.344218, 3.477314, 13.383515], [7.756028, 5.834682, 12.773413], [6.344218, -0.284554, 12.097152], [7.756028, 2.055143, 11.438552], [6.344218, 4.435023, 10.758039], [7.756028, 6.774719, 10.099438], [6.344218, 0.655483, 9.423177], [7.756028, 3.012851, 8.813076], [6.344218, 5.376655, 8.079451], [7.756028, 7.696562, 7.436878], [6.344218, 1.618757, 6.789789], [7.756028, 3.913319, 6.170851]]}}, {"cell": "Σ9(221) tilt boundary with one Cu", "site": "in place of one Al, 0.1 Å from site 1, with like sites only 2.82 Å apart, 10 neighbours at 2.52–2.80 Å and the next at 3.90", "energy_from_the_grain_eV": -0.235, "dft_version": "0.2.0", "k_mesh": [6, 6, 2], "energy_eV": -57965.11498141867, "stress_GPa": [[1.0559, -0.0, -0.0], [-0.0, 0.7547, 0.172], [-0.0, 0.172, 0.5403]], "total_site_moment_bohr_magnetons": 0.0, "start_made_by": "relaxation in the learned potential PET-OMat", "start_angstrom": {"symbols": ["Al", "Al", "Al", "Al", "Al", "Al", "Al", "Al", "Al", "Al", "Al", "Al", "Al", "Al", "Al", "Al", "Al", "Al", "Al", "Al", "Al", "Al", "Al", "Al", "Al", "Al", "Al", "Al", "Al", "Al", "Al", "Al", "Al", "Al", "Al", "Al", "Al", "Al", "Al", "Al", "Al", "Al", "Al", "Al", "Al", "Al", "Al", "Al", "Al", "Al", "Al", "Al", "Al", "Al", "Al", "Al", "Al", "Al", "Al", "Al", "Al", "Al", "Al", "Al", "Al", "Al", "Al", "Al", "Al", "Al", "Al", "Al", "Al", "Al", "Al", "Al", "Al", "Cu", "Al", "Al", "Al", "Al", "Al", "Al", "Al", "Al", "Al", "Al", "Al", "Al", "Al", "Al", "Al", "Al", "Al", "Al"], "cell": [[8.470856, 0.0, 0.0], [0.0, 8.470856, 0.0], [0.0, -1.976533, 22.169873]], "positions": [[0.696738, 6.217028, 17.348309], [2.108529, 0.175997, 16.925029], [0.694707, 2.023723, 18.628375], [2.106319, 4.439149, 19.078978], [0.693887, -1.58841, 19.930105], [2.109545, 0.692122, 20.564673], [0.690088, 3.055205, 21.263223], [2.101789, 5.39896, 21.790394], [0.695563, 1.305754, 0.450412], [2.113751, 3.587611, 1.060966], [0.66958, 5.98002, 1.74369], [2.100462, 8.286068, 2.268646], [0.671412, 2.240183, 3.370281], [2.096031, 4.598436, 3.588065], [0.669916, 6.245573, 5.266095], [2.10759, 0.191574, 4.85951], [0.698151, 2.532038, 16.012201], [2.109634, 4.840696, 15.40962], [0.69768, -1.233134, 14.769941], [2.109389, 1.072973, 14.102864], [0.697222, 3.44026, 13.366781], [2.108902, 5.794067, 12.766433], [0.696135, -0.332588, 12.080932], [2.109051, 2.008436, 11.419142], [0.695197, 4.384579, 10.728224], [2.10291, 6.710362, 10.07498], [0.693912, 0.602998, 9.405621], [2.10414, 2.961832, 8.780526], [0.682471, 5.292418, 7.986935], [2.100557, 7.637228, 7.43393], [0.693896, 1.566174, 6.761386], [2.117581, 3.830113, 6.120031], [3.521544, 6.219329, 17.349845], [4.934559, 0.175997, 16.925029], [3.521544, 2.026095, 18.617533], [4.936769, 4.439149, 19.078978], [3.521544, -1.594897, 19.932043], [4.933543, 0.692122, 20.564673], [3.521544, 3.069835, 21.215068], [4.941298, 5.39896, 21.790394], [3.521544, 1.280325, 0.439921], [4.929337, 3.587611, 1.060966], [3.521544, 5.98573, 1.676609], [4.942626, 8.286068, 2.268646], [3.521544, 2.168939, 3.293059], [4.947056, 4.598436, 3.588065], [3.521544, 6.260196, 5.359182], [4.935497, 0.191574, 4.85951], [3.521544, 2.532917, 16.007888], [4.933453, 4.840696, 15.40962], [3.521544, -1.233889, 14.768623], [4.933699, 1.072973, 14.102864], [3.521544, 3.440219, 13.368285], [4.934185, 5.794067, 12.766433], [3.521544, -0.336075, 12.07894], [4.934037, 2.008436, 11.419142], [3.521544, 4.382433, 10.735615], [4.940177, 6.710362, 10.07498], [3.521544, 0.600949, 9.407582], [4.938947, 2.961832, 8.780526], [3.521544, 5.310732, 8.051955], [4.942531, 7.637228, 7.43393], [3.521544, 1.550505, 6.776482], [4.925506, 3.830113, 6.120031], [6.34635, 6.217028, 17.348309], [7.756972, 0.175654, 16.930232], [6.348381, 2.023723, 18.628375], [7.756972, 4.436091, 19.088472], [6.349201, -1.58841, 19.930105], [7.756972, 0.698655, 20.590955], [6.353, 3.055205, 21.263223], [7.756972, 5.399135, 21.802572], [6.347525, 1.305754, 0.450412], [7.756972, 3.598052, 1.177378], [6.373507, 5.98002, 1.74369], [7.756972, 8.32672, 2.26769], [6.371675, 2.240183, 3.370281], [7.756972, 4.649401, 3.545258], [6.373172, 6.245573, 5.266095], [7.756972, 0.199629, 4.861582], [6.344936, 2.532038, 16.012201], [7.756972, 4.839144, 15.409313], [6.345408, -1.233134, 14.769941], [7.756972, 1.074189, 14.103372], [6.345866, 3.44026, 13.366781], [7.756972, 5.795458, 12.769598], [6.346953, -0.332588, 12.080932], [7.756972, 2.014527, 11.409634], [6.34789, 4.384579, 10.728224], [7.756972, 6.707946, 10.070086], [6.349176, 0.602998, 9.405621], [7.756972, 2.969254, 8.747147], [6.360617, 5.292418, 7.986935], [7.756972, 7.629799, 7.418055], [6.349192, 1.566174, 6.761386], [7.756972, 3.810118, 5.922532]]}, "relaxed_by_dft_angstrom": {"symbols": ["Al", "Al", "Al", "Al", "Al", "Al", "Al", "Al", "Al", "Al", "Al", "Al", "Al", "Al", "Al", "Al", "Al", "Al", "Al", "Al", "Al", "Al", "Al", "Al", "Al", "Al", "Al", "Al", "Al", "Al", "Al", "Al", "Al", "Al", "Al", "Al", "Al", "Al", "Al", "Al", "Al", "Al", "Al", "Al", "Al", "Al", "Al", "Al", "Al", "Al", "Al", "Al", "Al", "Al", "Al", "Al", "Al", "Al", "Al", "Al", "Al", "Al", "Al", "Al", "Al", "Al", "Al", "Al", "Al", "Al", "Al", "Al", "Al", "Al", "Al", "Al", "Al", "Cu", "Al", "Al", "Al", "Al", "Al", "Al", "Al", "Al", "Al", "Al", "Al", "Al", "Al", "Al", "Al", "Al", "Al", "Al"], "cell": [[8.470856, 0.0, 0.0], [0.0, 8.470856, 0.0], [0.0, -1.976533, 22.169873]], "positions": [[0.695829, 6.212074, 17.354116], [2.109446, 0.165828, 16.902666], [0.693757, 2.016391, 18.622767], [2.105927, 4.437816, 19.086788], [0.693065, -1.596132, 19.938918], [2.109494, 0.687942, 20.567822], [0.692956, 3.056319, 21.25791], [2.10275, 5.396674, 21.804567], [0.69651, 1.307042, 0.458263], [2.116184, 3.584033, 1.056269], [0.66786, 5.992117, 1.736864], [2.100179, 8.296075, 2.275297], [0.674492, 2.253819, 3.392658], [2.085485, 4.609106, 3.58428], [0.667796, 6.245362, 5.26659], [2.11072, 0.194138, 4.862458], [0.698302, 2.538263, 16.008785], [2.107945, 4.843412, 15.404508], [0.697208, -1.235113, 14.768435], [2.109154, 1.071131, 14.107458], [0.696715, 3.437294, 13.364152], [2.107791, 5.794652, 12.763875], [0.694954, -0.331843, 12.082044], [2.108159, 2.006266, 11.418297], [0.69516, 4.389036, 10.728592], [2.104035, 6.714488, 10.071607], [0.694042, 0.598867, 9.400216], [2.108893, 2.957166, 8.786262], [0.684367, 5.289826, 7.994639], [2.10025, 7.630444, 7.421752], [0.696116, 1.570008, 6.762733], [2.122412, 3.822414, 6.119524], [3.521544, 6.210045, 17.353835], [4.933642, 0.165828, 16.902666], [3.521544, 2.02067, 18.616221], [4.937161, 4.437816, 19.086788], [3.521544, -1.604426, 19.937349], [4.933593, 0.687942, 20.567822], [3.521544, 3.064477, 21.221658], [4.940338, 5.396674, 21.804567], [3.521544, 1.275474, 0.445411], [4.926903, 3.584033, 1.056269], [3.521544, 5.99309, 1.680825], [4.942909, 8.296075, 2.275297], [3.521544, 2.183907, 3.296831], [4.957603, 4.609106, 3.58428], [3.521544, 6.256669, 5.336451], [4.932368, 0.194138, 4.862458], [3.521544, 2.53833, 16.008325], [4.935143, 4.843412, 15.404508], [3.521544, -1.235956, 14.766815], [4.933934, 1.071131, 14.107458], [3.521544, 3.435872, 13.369413], [4.935296, 5.794652, 12.763875], [3.521544, -0.335448, 12.083311], [4.934929, 2.006266, 11.418297], [3.521544, 4.389477, 10.739202], [4.939053, 6.714488, 10.071607], [3.521544, 0.592518, 9.405655], [4.934195, 2.957166, 8.786262], [3.521544, 5.310571, 8.047998], [4.942838, 7.630444, 7.421752], [3.521544, 1.547835, 6.7842], [4.920676, 3.822414, 6.119524], [6.347259, 6.212074, 17.354116], [7.756972, 0.168144, 16.89975], [6.349331, 2.016391, 18.622767], [7.756972, 4.434249, 19.097393], [6.350022, -1.596132, 19.938918], [7.756972, 0.699587, 20.597685], [6.350131, 3.056319, 21.25791], [7.756972, 5.400783, 21.816664], [6.346577, 1.307042, 0.458263], [7.756972, 3.597956, 1.169448], [6.375228, 5.992117, 1.736864], [7.756972, 8.347097, 2.27802], [6.368596, 2.253819, 3.392658], [7.756972, 4.654369, 3.537484], [6.375292, 6.245362, 5.26659], [7.756972, 0.213036, 4.866835], [6.344786, 2.538263, 16.008785], [7.756972, 4.843451, 15.403991], [6.34588, -1.235113, 14.768435], [7.756972, 1.073974, 14.104865], [6.346373, 3.437294, 13.364152], [7.756972, 5.794939, 12.764038], [6.348134, -0.331843, 12.082044], [7.756972, 2.01352, 11.405716], [6.347928, 4.389036, 10.728592], [7.756972, 6.710415, 10.062178], [6.349046, 0.598867, 9.400216], [7.756972, 2.96647, 8.748219], [6.358721, 5.289826, 7.994639], [7.756972, 7.631305, 7.40889], [6.346972, 1.570008, 6.762733], [7.756972, 3.799782, 5.908201]]}}, {"cell": "Σ9(221) tilt boundary with one Cu", "site": "interstitial, with like sites only 2.81 Å apart, 8 neighbours at 2.36–2.63 Å and the next at 3.55", "energy_from_the_grain_eV": -0.197, "dft_version": "0.2.0", "k_mesh": [6, 6, 2], "energy_eV": -58505.49562049688, "stress_GPa": [[0.3521, -0.0, -0.0], [-0.0, 0.3538, 0.0378], [-0.0, 0.0378, -0.6381]], "total_site_moment_bohr_magnetons": 0.0, "start_made_by": "relaxation in the learned potential PET-OMat", "start_angstrom": {"symbols": ["Al", "Al", "Al", "Al", "Al", "Al", "Al", "Al", "Al", "Al", "Al", "Al", "Al", "Al", "Al", "Al", "Al", "Al", "Al", "Al", "Al", "Al", "Al", "Al", "Al", "Al", "Al", "Al", "Al", "Al", "Al", "Al", "Al", "Al", "Al", "Al", "Al", "Al", "Al", "Al", "Al", "Al", "Al", "Al", "Al", "Al", "Al", "Al", "Al", "Al", "Al", "Al", "Al", "Al", "Al", "Al", "Al", "Al", "Al", "Al", "Al", "Al", "Al", "Al", "Al", "Al", "Al", "Al", "Al", "Al", "Al", "Al", "Al", "Al", "Al", "Al", "Al", "Al", "Al", "Al", "Al", "Al", "Al", "Al", "Al", "Al", "Al", "Al", "Al", "Al", "Al", "Al", "Al", "Al", "Al", "Al", "Cu"], "cell": [[8.470856, 0.0, 0.0], [0.0, 8.470856, 0.0], [0.0, -1.976533, 22.169873]], "positions": [[0.712011, 6.118879, 17.305845], [2.126575, 0.088, 17.090801], [0.712011, 2.139672, 18.546166], [2.125865, 4.536374, 19.114482], [0.712011, -1.4113, 19.808311], [2.125785, 0.844096, 20.5042], [0.712011, 3.159766, 21.099048], [2.138614, 5.591703, 21.696798], [0.712011, 1.462219, 0.351626], [2.135508, 3.718487, 1.073305], [0.712011, 6.103339, 1.373446], [2.153764, 8.563204, 2.18713], [0.712011, 2.420336, 3.489506], [2.12499, 4.882342, 3.555293], [0.712011, 6.101599, 5.754444], [2.145988, 0.142274, 4.883408], [0.712011, 2.365517, 15.953095], [2.12354, 4.704057, 15.401961], [0.712011, -1.332016, 14.789042], [2.124659, 0.939357, 14.086618], [0.712011, 3.32331, 13.374607], [2.124655, 5.685203, 12.793909], [0.712011, -0.450647, 12.083632], [2.123623, 1.902257, 11.431587], [0.712011, 4.258488, 10.789268], [2.127407, 6.602893, 10.119401], [0.712011, 0.513252, 9.437404], [2.128092, 2.849567, 8.775142], [0.712011, 5.14819, 8.187218], [2.140136, 7.576291, 7.521719], [0.712011, 1.473838, 6.771359], [2.138061, 3.71007, 6.024476], [3.53637, 6.114308, 17.295225], [4.947439, 0.089082, 17.109628], [3.535265, 2.163734, 18.573354], [4.947439, 4.53904, 19.121451], [3.538687, -1.40172, 19.779696], [4.947439, 0.856645, 20.496583], [3.537726, 3.19287, 21.19191], [4.947439, 5.591952, 21.694279], [3.550426, 1.459174, 0.324996], [4.947439, 3.724504, 1.054806], [3.555502, 6.187297, 1.579828], [4.947439, 8.523376, 2.21853], [3.529315, 2.315352, 3.494742], [4.947439, 4.811574, 3.556163], [3.552702, 6.213694, 5.528965], [4.947439, 0.096954, 4.859949], [3.535785, 2.362818, 15.964138], [4.947439, 4.700903, 15.399598], [3.536921, -1.330876, 14.788186], [4.947439, 0.941177, 14.088563], [3.535408, 3.326185, 13.369755], [4.947439, 5.683725, 12.790906], [3.536661, -0.451531, 12.089378], [4.947439, 1.905844, 11.434962], [3.535405, 4.269594, 10.762844], [4.947439, 6.598342, 10.112332], [3.540014, 0.51543, 9.457831], [4.947439, 2.86468, 8.780078], [3.536401, 5.17841, 8.084679], [4.947439, 7.574605, 7.52004], [3.549049, 1.47016, 6.794708], [4.947439, 3.724067, 6.045118], [6.358507, 6.114308, 17.295225], [7.768302, 0.088, 17.090801], [6.359612, 2.163734, 18.573354], [7.769012, 4.536374, 19.114482], [6.356191, -1.40172, 19.779696], [7.769092, 0.844096, 20.5042], [6.357152, 3.19287, 21.19191], [7.756264, 5.591703, 21.696798], [6.344451, 1.459174, 0.324996], [7.75937, 3.718487, 1.073305], [6.339375, 6.187297, 1.579828], [7.741113, 8.563204, 2.18713], [6.365562, 2.315352, 3.494742], [7.769887, 4.882342, 3.555293], [6.342176, 6.213694, 5.528965], [7.74889, 0.142274, 4.883408], [6.359092, 2.362818, 15.964138], [7.771338, 4.704057, 15.401961], [6.357956, -1.330876, 14.788186], [7.770219, 0.939357, 14.086618], [6.35947, 3.326185, 13.369755], [7.770222, 5.685203, 12.793909], [6.358216, -0.451531, 12.089378], [7.771255, 1.902257, 11.431587], [6.359473, 4.269594, 10.762844], [7.767471, 6.602893, 10.119401], [6.354864, 0.51543, 9.457831], [7.766786, 2.849567, 8.775142], [6.358477, 5.17841, 8.084679], [7.754742, 7.576291, 7.521719], [6.345828, 1.47016, 6.794708], [7.756817, 3.71007, 6.024476], [0.712011, 7.076394, 3.549588]]}, "relaxed_by_dft_angstrom": {"symbols": ["Al", "Al", "Al", "Al", "Al", "Al", "Al", "Al", "Al", "Al", "Al", "Al", "Al", "Al", "Al", "Al", "Al", "Al", "Al", "Al", "Al", "Al", "Al", "Al", "Al", "Al", "Al", "Al", "Al", "Al", "Al", "Al", "Al", "Al", "Al", "Al", "Al", "Al", "Al", "Al", "Al", "Al", "Al", "Al", "Al", "Al", "Al", "Al", "Al", "Al", "Al", "Al", "Al", "Al", "Al", "Al", "Al", "Al", "Al", "Al", "Al", "Al", "Al", "Al", "Al", "Al", "Al", "Al", "Al", "Al", "Al", "Al", "Al", "Al", "Al", "Al", "Al", "Al", "Al", "Al", "Al", "Al", "Al", "Al", "Al", "Al", "Al", "Al", "Al", "Al", "Al", "Al", "Al", "Al", "Al", "Al", "Cu"], "cell": [[8.470856, 0.0, 0.0], [0.0, 8.470856, 0.0], [0.0, -1.976533, 22.169873]], "positions": [[0.712011, 6.115919, 17.299939], [2.12615, 0.077621, 17.053441], [0.712011, 2.123056, 18.56322], [2.124709, 4.53415, 19.08435], [0.712011, -1.416435, 19.797257], [2.126168, 0.831908, 20.516276], [0.712011, 3.16168, 21.116787], [2.135518, 5.580908, 21.693687], [0.712011, 1.452128, 0.358842], [2.136233, 3.710276, 1.070245], [0.712011, 6.109922, 1.399007], [2.156746, 8.562217, 2.199944], [0.712011, 2.421424, 3.521914], [2.126717, 4.869148, 3.544541], [0.712011, 6.097352, 5.689221], [2.147528, 0.138351, 4.88933], [0.712011, 2.39215, 15.967313], [2.123341, 4.715707, 15.398118], [0.712011, -1.323761, 14.78774], [2.124204, 0.950877, 14.106376], [0.712011, 3.325728, 13.377733], [2.124365, 5.692365, 12.791688], [0.712011, -0.440617, 12.0969], [2.12418, 1.902806, 11.43652], [0.712011, 4.268077, 10.786407], [2.126116, 6.610943, 10.122279], [0.712011, 0.50925, 9.442027], [2.127862, 2.851922, 8.787068], [0.712011, 5.156536, 8.165836], [2.135543, 7.571393, 7.512738], [0.712011, 1.482998, 6.77831], [2.137401, 3.72021, 6.023833], [3.536658, 6.112127, 17.292195], [4.947439, 0.077435, 17.076687], [3.532427, 2.142749, 18.581213], [4.947439, 4.538489, 19.095626], [3.537933, -1.406812, 19.775852], [4.947439, 0.843467, 20.506692], [3.537082, 3.183026, 21.191177], [4.947439, 5.576586, 21.692728], [3.548518, 1.444534, 0.334032], [4.947439, 3.710376, 1.055309], [3.552777, 6.184142, 1.572741], [4.947439, 8.518362, 2.226082], [3.538415, 2.3225, 3.538428], [4.947439, 4.815626, 3.544736], [3.549905, 6.201662, 5.490785], [4.947439, 0.099033, 4.867859], [3.536417, 2.388361, 15.97321], [4.947439, 4.714442, 15.394], [3.537307, -1.322827, 14.790344], [4.947439, 0.952479, 14.105582], [3.534886, 3.32795, 13.371703], [4.947439, 5.692292, 12.788036], [3.536361, -0.442207, 12.101519], [4.947439, 1.904985, 11.438197], [3.534214, 4.276465, 10.765432], [4.947439, 6.607134, 10.113054], [3.539914, 0.510927, 9.452549], [4.947439, 2.863629, 8.790741], [3.535796, 5.182163, 8.082862], [4.947439, 7.566105, 7.507913], [3.547679, 1.478725, 6.796785], [4.947439, 3.729998, 6.042013], [6.35822, 6.112127, 17.292195], [7.768727, 0.077621, 17.053441], [6.362451, 2.142749, 18.581213], [7.770169, 4.53415, 19.08435], [6.356944, -1.406812, 19.775852], [7.76871, 0.831908, 20.516276], [6.357795, 3.183026, 21.191177], [7.759359, 5.580908, 21.693687], [6.346359, 1.444534, 0.334032], [7.758644, 3.710276, 1.070245], [6.342101, 6.184142, 1.572741], [7.738132, 8.562217, 2.199944], [6.356462, 2.3225, 3.538428], [7.768161, 4.869148, 3.544541], [6.344972, 6.201662, 5.490785], [7.747349, 0.138351, 4.88933], [6.358461, 2.388361, 15.97321], [7.771536, 4.715707, 15.398118], [6.35757, -1.322827, 14.790344], [7.770674, 0.950877, 14.106376], [6.359992, 3.32795, 13.371703], [7.770513, 5.692365, 12.791688], [6.358517, -0.442207, 12.101519], [7.770698, 1.902806, 11.43652], [6.360663, 4.276465, 10.765432], [7.768762, 6.610943, 10.122279], [6.354963, 0.510927, 9.452549], [7.767016, 2.851922, 8.787068], [6.359081, 5.182163, 8.082862], [7.759335, 7.571393, 7.512738], [6.347199, 1.478725, 6.796785], [7.757476, 3.72021, 6.023833], [0.712011, 7.085037, 3.551291]]}}, {"cell": "Σ9(221) tilt boundary with one Cu", "site": "in place of one Al, 0.2 Å from site 2, with like sites only 2.82 Å apart, 10 neighbours at 2.57–2.87 Å and the next at 3.88", "energy_from_the_grain_eV": -0.128, "dft_version": "0.2.0", "k_mesh": [6, 6, 2], "energy_eV": -57965.023153095906, "stress_GPa": [[0.97, -0.0, -0.0], [-0.0, 0.7461, 0.1416], [-0.0, 0.1416, 0.2263]], "total_site_moment_bohr_magnetons": 0.0, "start_made_by": "relaxation in the learned potential PET-OMat", "start_angstrom": {"symbols": ["Al", "Al", "Al", "Al", "Al", "Al", "Al", "Al", "Al", "Al", "Al", "Al", "Al", "Al", "Al", "Al", "Al", "Al", "Al", "Al", "Al", "Al", "Al", "Al", "Al", "Al", "Al", "Al", "Al", "Al", "Al", "Al", "Al", "Al", "Al", "Al", "Al", "Al", "Al", "Al", "Al", "Al", "Al", "Al", "Al", "Al", "Al", "Al", "Al", "Al", "Al", "Al", "Al", "Al", "Al", "Al", "Al", "Al", "Al", "Al", "Al", "Al", "Al", "Al", "Al", "Al", "Al", "Al", "Al", "Al", "Al", "Al", "Al", "Al", "Al", "Cu", "Al", "Al", "Al", "Al", "Al", "Al", "Al", "Al", "Al", "Al", "Al", "Al", "Al", "Al", "Al", "Al", "Al", "Al", "Al", "Al"], "cell": [[8.470856, 0.0, 0.0], [0.0, 8.470856, 0.0], [0.0, -1.976533, 22.169873]], "positions": [[0.697367, 6.232848, 17.352666], [2.108307, 0.187027, 16.92185], [0.697459, 2.019949, 18.62986], [2.108574, 4.438159, 19.062237], [0.697734, -1.595617, 19.935601], [2.110962, 0.68694, 20.572179], [0.699716, 3.085306, 21.232897], [2.111804, 5.402605, 21.791377], [0.687878, 1.278671, 0.442955], [2.105403, 3.585526, 1.049934], [0.657695, 6.032548, 1.724015], [2.056962, 8.283514, 2.27559], [0.679915, 2.119551, 3.241793], [2.109284, 4.58563, 3.587315], [0.708197, 6.237525, 5.377566], [2.118252, 0.178814, 4.857792], [0.697522, 2.548689, 16.021061], [2.109243, 4.853221, 15.417105], [0.697762, -1.223747, 14.771213], [2.1094, 1.085815, 14.113905], [0.697866, 3.450666, 13.38142], [2.109681, 5.804177, 12.77541], [0.697294, -0.321096, 12.086679], [2.108945, 2.017707, 11.430525], [0.696577, 4.389491, 10.74916], [2.109136, 6.726157, 10.094644], [0.695095, 0.613377, 9.400666], [2.100576, 2.953052, 8.785167], [0.697236, 5.316445, 8.072014], [2.105492, 7.647707, 7.447184], [0.668007, 1.531079, 6.69403], [2.109638, 3.830547, 6.143277], [3.521544, 6.233967, 17.347849], [4.934781, 0.187027, 16.92185], [3.521544, 2.017937, 18.625373], [4.934514, 4.438159, 19.062237], [3.521544, -1.593741, 19.926417], [4.932126, 0.68694, 20.572179], [3.521544, 3.067392, 21.217439], [4.931283, 5.402605, 21.791377], [3.521544, 1.26532, 0.455758], [4.937684, 3.585526, 1.049934], [3.521544, 6.002158, 1.683565], [4.986126, 8.283514, 2.27559], [3.521544, 2.151344, 3.264895], [4.933804, 4.58563, 3.587315], [3.521544, 6.252647, 5.377401], [4.924836, 0.178814, 4.857792], [3.521544, 2.548844, 16.020327], [4.933844, 4.853221, 15.417105], [3.521544, -1.222351, 14.771877], [4.933688, 1.085815, 14.113905], [3.521544, 3.450871, 13.380131], [4.933407, 5.804177, 12.77541], [3.521544, -0.321233, 12.090942], [4.934143, 2.017707, 11.430525], [3.521544, 4.385638, 10.745823], [4.933951, 6.726157, 10.094644], [3.521544, 0.611809, 9.416872], [4.942511, 2.953052, 8.785167], [3.521544, 5.311769, 8.070512], [4.937596, 7.647707, 7.447184], [3.521544, 1.553229, 6.774031], [4.93345, 3.830547, 6.143277], [6.345721, 6.232848, 17.352666], [7.756972, 0.186024, 16.92013], [6.345628, 2.019949, 18.62986], [7.756972, 4.436968, 19.065435], [6.345353, -1.595617, 19.935601], [7.756972, 0.692298, 20.57356], [6.343372, 3.085306, 21.232897], [7.756972, 5.414906, 21.814633], [6.35521, 1.278671, 0.442955], [7.756972, 3.606673, 1.037062], [6.385392, 6.032548, 1.724015], [7.756972, 8.32431, 2.062592], [6.363172, 2.119551, 3.241793], [7.756972, 4.548861, 3.600685], [6.33489, 6.237525, 5.377566], [7.756972, 0.060567, 4.618236], [6.345565, 2.548689, 16.021061], [7.756972, 4.853947, 15.417405], [6.345325, -1.223747, 14.771213], [7.756972, 1.084591, 14.114891], [6.345221, 3.450666, 13.38142], [7.756972, 5.805371, 12.771501], [6.345794, -0.321096, 12.086679], [7.756972, 2.017154, 11.435193], [6.34651, 4.389491, 10.74916], [7.756972, 6.732109, 10.077814], [6.347993, 0.613377, 9.400666], [7.756972, 2.950594, 8.791894], [6.345852, 5.316445, 8.072014], [7.756972, 7.660113, 7.393292], [6.375081, 1.531079, 6.69403], [7.756972, 3.847355, 6.163418]]}, "relaxed_by_dft_angstrom": {"symbols": ["Al", "Al", "Al", "Al", "Al", "Al", "Al", "Al", "Al", "Al", "Al", "Al", "Al", "Al", "Al", "Al", "Al", "Al", "Al", "Al", "Al", "Al", "Al", "Al", "Al", "Al", "Al", "Al", "Al", "Al", "Al", "Al", "Al", "Al", "Al", "Al", "Al", "Al", "Al", "Al", "Al", "Al", "Al", "Al", "Al", "Al", "Al", "Al", "Al", "Al", "Al", "Al", "Al", "Al", "Al", "Al", "Al", "Al", "Al", "Al", "Al", "Al", "Al", "Al", "Al", "Al", "Al", "Al", "Al", "Al", "Al", "Al", "Al", "Al", "Al", "Cu", "Al", "Al", "Al", "Al", "Al", "Al", "Al", "Al", "Al", "Al", "Al", "Al", "Al", "Al", "Al", "Al", "Al", "Al", "Al", "Al"], "cell": [[8.470856, 0.0, 0.0], [0.0, 8.470856, 0.0], [0.0, -1.976533, 22.169873]], "positions": [[0.695899, 6.223473, 17.35389], [2.108218, 0.175559, 16.902594], [0.697716, 2.012787, 18.621059], [2.109691, 4.437243, 19.069436], [0.697673, -1.597715, 19.934584], [2.105345, 0.688583, 20.581251], [0.696714, 3.08675, 21.229535], [2.118668, 5.400523, 21.784098], [0.683268, 1.273076, 0.445538], [2.102218, 3.585771, 1.052456], [0.660282, 6.038978, 1.718329], [2.055076, 8.284835, 2.274065], [0.679832, 2.116153, 3.22755], [2.10604, 4.584021, 3.584544], [0.701829, 6.245614, 5.354145], [2.12221, 0.181694, 4.865978], [0.6967, 2.55329, 16.015271], [2.109003, 4.855078, 15.411634], [0.697949, -1.222605, 14.77212], [2.108633, 1.084126, 14.116443], [0.697565, 3.446526, 13.3776], [2.110576, 5.802332, 12.77477], [0.696939, -0.321383, 12.093572], [2.107704, 2.01357, 11.429586], [0.69652, 4.391043, 10.749199], [2.10839, 6.727728, 10.095756], [0.69461, 0.608917, 9.4025], [2.102599, 2.954638, 8.791484], [0.696181, 5.319008, 8.069559], [2.109696, 7.640821, 7.445602], [0.676294, 1.540017, 6.718004], [2.10729, 3.838299, 6.143388], [3.521544, 6.221375, 17.351159], [4.93487, 0.175559, 16.902594], [3.521544, 2.006445, 18.622436], [4.933397, 4.437243, 19.069436], [3.521544, -1.583517, 19.92106], [4.937743, 0.688583, 20.581251], [3.521544, 3.060791, 21.219044], [4.92442, 5.400523, 21.784098], [3.521544, 1.26345, 0.450423], [4.94087, 3.585771, 1.052456], [3.521544, 5.999723, 1.68205], [4.988011, 8.284835, 2.274065], [3.521544, 2.146267, 3.248407], [4.937047, 4.584021, 3.584544], [3.521544, 6.247687, 5.368261], [4.920877, 0.181694, 4.865978], [3.521544, 2.551702, 16.016796], [4.934085, 4.855078, 15.411634], [3.521544, -1.223281, 14.772465], [4.934454, 1.084126, 14.116443], [3.521544, 3.444932, 13.377018], [4.932512, 5.802332, 12.77477], [3.521544, -0.32108, 12.097804], [4.935383, 2.01357, 11.429586], [3.521544, 4.38743, 10.747953], [4.934698, 6.727728, 10.095756], [3.521544, 0.608698, 9.41871], [4.940489, 2.954638, 8.791484], [3.521544, 5.309165, 8.073194], [4.933392, 7.640821, 7.445602], [3.521544, 1.560727, 6.778268], [4.935798, 3.838299, 6.143388], [6.347189, 6.223473, 17.35389], [7.756972, 0.176908, 16.903148], [6.345372, 2.012787, 18.621059], [7.756972, 4.44001, 19.077431], [6.345414, -1.597715, 19.934584], [7.756972, 0.691295, 20.574731], [6.346373, 3.08675, 21.229535], [7.756972, 5.42638, 21.829339], [6.35982, 1.273076, 0.445538], [7.756972, 3.613928, 1.032461], [6.382805, 6.038978, 1.718329], [7.756972, 8.349398, 2.098753], [6.363256, 2.116153, 3.22755], [7.756972, 4.539748, 3.596953], [6.341259, 6.245614, 5.354145], [7.756972, 0.099412, 4.664919], [6.346388, 2.55329, 16.015271], [7.756972, 4.856864, 15.41147], [6.345139, -1.222605, 14.77212], [7.756972, 1.084702, 14.115921], [6.345523, 3.446526, 13.3776], [7.756972, 5.804329, 12.772181], [6.346149, -0.321383, 12.093572], [7.756972, 2.012047, 11.431092], [6.346568, 4.391043, 10.749199], [7.756972, 6.731899, 10.084101], [6.348478, 0.608917, 9.4025], [7.756972, 2.954669, 8.792515], [6.346906, 5.319008, 8.069559], [7.756972, 7.649897, 7.403505], [6.366793, 1.540017, 6.718004], [7.756972, 3.852509, 6.16048]]}}, {"cell": "clean Σ5(100) twist boundary", "dft_version": "0.2.0", "k_mesh": [6, 6, 3], "energy_eV": -54036.166328164334, "stress_GPa": [[-0.0822, -0.0, -0.0], [-0.0, -0.0822, -0.0], [-0.0, -0.0, 0.0607]], "total_site_moment_bohr_magnetons": 0.0, "start_made_by": "relaxation in the learned potential PET-OMat", "start_angstrom": {"symbols": ["Al", "Al", "Al", "Al", "Al", "Al", "Al", "Al", "Al", "Al", "Al", "Al", "Al", "Al", "Al", "Al", "Al", "Al", "Al", "Al", "Al", "Al", "Al", "Al", "Al", "Al", "Al", "Al", "Al", "Al", "Al", "Al", "Al", "Al", "Al", "Al", "Al", "Al", "Al", "Al", "Al", "Al", "Al", "Al", "Al", "Al", "Al", "Al", "Al", "Al", "Al", "Al", "Al", "Al", "Al", "Al", "Al", "Al", "Al", "Al", "Al", "Al", "Al", "Al", "Al", "Al", "Al", "Al", "Al", "Al", "Al", "Al", "Al", "Al", "Al", "Al", "Al", "Al", "Al", "Al", "Al", "Al", "Al", "Al", "Al", "Al", "Al", "Al", "Al", "Al", "Al", "Al", "Al", "Al", "Al", "Al", "Al", "Al", "Al", "Al"], "cell": [[8.470856, -2.823619, 0.0], [2.823619, 8.470856, 0.0], [0.0, 0.0, 20.58118]], "positions": [[8.517348, 2.844556, 16.66995], [2.781932, 2.82742, 16.66995], [2.834589, 5.615518, 16.66995], [8.473259, -2.81125, 16.311256], [8.464691, 0.056458, 16.66995], [9.920621, 4.264508, 18.564726], [4.254542, 4.212245, 18.564726], [7.044739, 1.459731, 18.564726], [1.37866, 1.407468, 18.564726], [9.885069, 1.424179, 18.669781], [8.473259, -2.81125, 0.010575], [8.441166, 0.01329, 0.010575], [8.47418, 2.868081, 0.010575], [2.8251, 2.803895, 0.010575], [2.858114, 5.658686, 0.010575], [1.37866, 1.407468, 2.037605], [9.885069, 1.424179, 1.93255], [9.920621, 4.264508, 2.037605], [4.254542, 4.212245, 2.037605], [7.044739, 1.459731, 2.037605], [2.781932, 2.82742, 3.932381], [2.834589, 5.615518, 3.932381], [5.64964, 2.835988, 4.291075], [8.464691, 0.056458, 3.932381], [8.517348, 2.844556, 3.932381], [3.141691, 6.536823, 14.222971], [8.15759, -0.864847, 14.222971], [7.596043, 3.151658, 14.222971], [9.885069, 1.424179, 14.581665], [3.703238, 2.520319, 14.222971], [7.943236, 1.160232, 12.328196], [1.678159, 2.305965, 12.328196], [9.621122, 3.366012, 12.328196], [3.356045, 4.511744, 12.328196], [5.64964, 2.835988, 12.22314], [9.885069, 1.424179, 10.301166], [3.654588, 2.527399, 10.301166], [3.13461, 6.488174, 10.301166], [8.16467, -0.816198, 10.301166], [7.644692, 3.144577, 10.301166], [3.356045, 4.511744, 8.274135], [8.473259, -2.81125, 8.379191], [7.943236, 1.160232, 8.274135], [1.678159, 2.305965, 8.274135], [9.621122, 3.366012, 8.274135], [8.15759, -0.864847, 6.37936], [7.596043, 3.151658, 6.37936], [9.885069, 1.424179, 6.020666], [3.703238, 2.520319, 6.37936], [3.141691, 6.536823, 6.37936], [2.870111, 0.020937, 16.66995], [8.42917, 5.651039, 16.66995], [5.658208, -0.03172, 16.66995], [5.64964, 2.835988, 16.311256], [5.641073, 5.703696, 16.66995], [4.273384, 1.44089, 18.564726], [7.078161, -1.434993, 18.564726], [4.22112, 7.106969, 18.564726], [7.025897, 4.231086, 18.564726], [4.237831, -1.39944, 18.669781], [5.64964, 2.835988, 0.010575], [5.617548, 5.660528, 0.010575], [2.826943, 0.044462, 0.010575], [8.472338, 5.627514, 0.010575], [5.681733, 0.011448, 0.010575], [7.025897, 4.231086, 2.037605], [4.237831, -1.39944, 1.93255], [4.273384, 1.44089, 2.037605], [7.078161, -1.434993, 2.037605], [4.22112, 7.106969, 2.037605], [8.42917, 5.651039, 3.932381], [5.658208, -0.03172, 3.932381], [0.002403, 0.012369, 4.291075], [5.641073, 5.703696, 3.932381], [2.870111, 0.020937, 3.932381], [5.96531, 0.889586, 14.222971], [5.333971, 4.782391, 14.222971], [1.948805, 0.328039, 14.222971], [4.237831, -1.39944, 14.581665], [9.350475, 5.343937, 14.222971], [5.119617, 6.80747, 12.328196], [7.325396, 5.129583, 12.328196], [3.973885, 0.542393, 12.328196], [6.179664, -1.135494, 12.328196], [0.002403, 0.012369, 12.22314], [4.237831, -1.39944, 10.301166], [9.301826, 5.351018, 10.301166], [5.958229, 0.840936, 10.301166], [5.341052, 4.83104, 10.301166], [1.997455, 0.320958, 10.301166], [6.179664, -1.135494, 8.274135], [5.64964, 2.835988, 8.379191], [5.119617, 6.80747, 8.274135], [7.325396, 5.129583, 8.274135], [3.973885, 0.542393, 8.274135], [5.333971, 4.782391, 6.37936], [1.948805, 0.328039, 6.37936], [4.237831, -1.39944, 6.020666], [9.350475, 5.343937, 6.37936], [5.96531, 0.889586, 6.37936]]}, "relaxed_by_dft_angstrom": {"symbols": ["Al", "Al", "Al", "Al", "Al", "Al", "Al", "Al", "Al", "Al", "Al", "Al", "Al", "Al", "Al", "Al", "Al", "Al", "Al", "Al", "Al", "Al", "Al", "Al", "Al", "Al", "Al", "Al", "Al", "Al", "Al", "Al", "Al", "Al", "Al", "Al", "Al", "Al", "Al", "Al", "Al", "Al", "Al", "Al", "Al", "Al", "Al", "Al", "Al", "Al", "Al", "Al", "Al", "Al", "Al", "Al", "Al", "Al", "Al", "Al", "Al", "Al", "Al", "Al", "Al", "Al", "Al", "Al", "Al", "Al", "Al", "Al", "Al", "Al", "Al", "Al", "Al", "Al", "Al", "Al", "Al", "Al", "Al", "Al", "Al", "Al", "Al", "Al", "Al", "Al", "Al", "Al", "Al", "Al", "Al", "Al", "Al", "Al", "Al", "Al"], "cell": [[8.470856, -2.823619, 0.0], [2.823619, 8.470856, 0.0], [0.0, 0.0, 20.58118]], "positions": [[8.516892, 2.835387, 16.662314], [2.782389, 2.836589, 16.662314], [2.825421, 5.615974, 16.662314], [8.473259, -2.811249, 16.359196], [8.47386, 0.056002, 16.662314], [9.909725, 4.260943, 18.573908], [4.250977, 4.223141, 18.573908], [7.048304, 1.448835, 18.573908], [1.389556, 1.411033, 18.573908], [9.885068, 1.424179, 18.658242], [8.473259, -2.811249, 0.010576], [8.453695, 0.012795, 0.010576], [8.473685, 2.855552, 0.010576], [2.825596, 2.816424, 0.010576], [2.845586, 5.659181, 0.010576], [1.389556, 1.411033, 2.028423], [9.885068, 1.424179, 1.944089], [9.909725, 4.260943, 2.028423], [4.250977, 4.223141, 2.028423], [7.048304, 1.448835, 2.028423], [2.782389, 2.836589, 3.940017], [2.825421, 5.615974, 3.940017], [5.64964, 2.835988, 4.243135], [8.47386, 0.056002, 3.940017], [8.516892, 2.835387, 3.940017], [3.134082, 6.541959, 14.230607], [8.165199, -0.869983, 14.230607], [7.590907, 3.144048, 14.230607], [9.885068, 1.424179, 14.533725], [3.708374, 2.527928, 14.230607], [7.933846, 1.153654, 12.319013], [1.684737, 2.296575, 12.319013], [9.614544, 3.375401, 12.319013], [3.365435, 4.518322, 12.319013], [5.64964, 2.835988, 12.234679], [9.885068, 1.424179, 10.301166], [3.66171, 2.53772, 10.301166], [3.12429, 6.495295, 10.301166], [8.174991, -0.823319, 10.301166], [7.637571, 3.134256, 10.301166], [3.365435, 4.518322, 8.283318], [8.473259, -2.811249, 8.367652], [7.933846, 1.153654, 8.283318], [1.684737, 2.296575, 8.283318], [9.614544, 3.375401, 8.283318], [8.165199, -0.869983, 6.371724], [7.590907, 3.144048, 6.371724], [9.885068, 1.424179, 6.068606], [3.708374, 2.527928, 6.371724], [3.134082, 6.541959, 6.371724], [2.869654, 0.011768, 16.662314], [8.429627, 5.660208, 16.662314], [5.649039, -0.031263, 16.662314], [5.64964, 2.835988, 16.359196], [5.650242, 5.703239, 16.662314], [4.262487, 1.437325, 18.573908], [7.074596, -1.424096, 18.573908], [4.224685, 7.096072, 18.573908], [7.036793, 4.234651, 18.573908], [4.237831, -1.39944, 18.658242], [5.64964, 2.835988, 0.010576], [5.630077, 5.660033, 0.010576], [2.826447, 0.031933, 0.010576], [8.472833, 5.640043, 0.010576], [5.669204, 0.011943, 0.010576], [7.036793, 4.234651, 2.028423], [4.237831, -1.39944, 1.944089], [4.262487, 1.437325, 2.028423], [7.074596, -1.424096, 2.028423], [4.224685, 7.096072, 2.028423], [8.429627, 5.660208, 3.940017], [5.649039, -0.031263, 3.940017], [0.002403, 0.01237, 4.243135], [5.650242, 5.703239, 3.940017], [2.869654, 0.011768, 3.940017], [5.957701, 0.894722, 14.230607], [5.34158, 4.777254, 14.230607], [1.943669, 0.32043, 14.230607], [4.237831, -1.39944, 14.533725], [9.355611, 5.351546, 14.230607], [5.110227, 6.800892, 12.319013], [7.331974, 5.120194, 12.319013], [3.967307, 0.551783, 12.319013], [6.189053, -1.128916, 12.319013], [0.002403, 0.01237, 12.234679], [4.237831, -1.39944, 10.301166], [9.308947, 5.361338, 10.301166], [5.947909, 0.848057, 10.301166], [5.351372, 4.823919, 10.301166], [1.990334, 0.310638, 10.301166], [6.189053, -1.128916, 8.283318], [5.64964, 2.835988, 8.367652], [5.110227, 6.800892, 8.283318], [7.331974, 5.120194, 8.283318], [3.967307, 0.551783, 8.283318], [5.34158, 4.777254, 6.371724], [1.943669, 0.32043, 6.371724], [4.237831, -1.39944, 6.068606], [9.355611, 5.351546, 6.371724], [5.957701, 0.894722, 6.371724]]}}, {"cell": "Σ5(100) twist boundary with one Cu", "site": "in place of one Al, 0.4 Å from site 1, with like sites only 2.62 Å apart, 9 neighbours at 2.54–2.69 Å and the next at 3.44", "energy_from_the_grain_eV": -0.268, "dft_version": "0.2.0", "k_mesh": [6, 6, 3], "energy_eV": -60127.37513228436, "stress_GPa": [[0.3469, 0.0115, -0.407], [0.0115, 0.3153, 0.1635], [-0.407, 0.1635, 0.4641]], "total_site_moment_bohr_magnetons": 0.0, "start_made_by": "relaxation in the learned potential PET-OMat", "start_angstrom": {"symbols": ["Al", "Al", "Al", "Al", "Al", "Al", "Al", "Al", "Al", "Al", "Al", "Al", "Al", "Al", "Al", "Al", "Al", "Al", "Al", "Al", "Al", "Al", "Al", "Al", "Al", "Al", "Al", "Al", "Al", "Al", "Al", "Al", "Al", "Al", "Al", "Al", "Al", "Al", "Al", "Al", "Al", "Al", "Al", "Al", "Al", "Al", "Cu", "Al", "Al", "Al", "Al", "Al", "Al", "Al", "Al", "Al", "Al", "Al", "Al", "Al", "Al", "Al", "Al", "Al", "Al", "Al", "Al", "Al", "Al", "Al", "Al", "Al", "Al", "Al", "Al", "Al", "Al", "Al", "Al", "Al", "Al", "Al", "Al", "Al", "Al", "Al", "Al", "Al", "Al", "Al", "Al", "Al", "Al", "Al", "Al", "Al", "Al", "Al", "Al", "Al"], "cell": [[8.470856, -2.823619, 0.0], [2.823619, 8.470856, 0.0], [0.0, 0.0, 20.58118]], "positions": [[8.428364, 2.88639, 16.683086], [2.699346, 2.886272, 16.656423], [2.696136, 5.676584, 16.697001], [8.444186, -2.766585, 16.378827], [8.345118, 0.112558, 16.617942], [9.785777, 4.328564, 18.600608], [4.132549, 4.289095, 18.579265], [6.931411, 1.510517, 18.588314], [1.26761, 1.481838, 18.572438], [9.750401, 1.470251, 18.663118], [8.3327, -2.749262, 0.027723], [8.31303, 0.079295, 0.024957], [8.326287, 2.924474, 0.031849], [2.671279, 2.90072, 0.036692], [2.684983, 5.720868, 0.023408], [1.237722, 1.497167, 2.046409], [9.687176, 1.505713, 2.015038], [9.709751, 4.317334, 2.065744], [4.068819, 4.321192, 2.041604], [6.919093, 1.545972, 2.062565], [2.598123, 2.895428, 3.986445], [2.581988, 5.699671, 3.949821], [5.428715, 2.917581, 4.073768], [8.279978, 0.142762, 4.01681], [8.249364, 2.967936, 4.243548], [3.2652, 6.478921, 14.266277], [8.298166, -0.925415, 14.201753], [7.676958, 3.088161, 14.200539], [9.945311, 1.421842, 14.514997], [3.787174, 2.474986, 14.264438], [8.058021, 1.086234, 12.305183], [1.81643, 2.235175, 12.290174], [9.748761, 3.329829, 12.331684], [3.490886, 4.459772, 12.322142], [5.754924, 2.754192, 12.234742], [10.042287, 1.376112, 10.297264], [3.801863, 2.471265, 10.279843], [3.289857, 6.42163, 10.294972], [8.319068, -0.915874, 10.286723], [7.784627, 3.066152, 10.33806], [3.580942, 4.443737, 8.223336], [8.584221, -2.907697, 8.324737], [8.09138, 1.061889, 8.326285], [1.859295, 2.253822, 8.272928], [9.815203, 3.310351, 8.305075], [8.320486, -0.967034, 6.391913], [7.830707, 3.058472, 6.719717], [9.889027, 1.462277, 6.137512], [3.846681, 2.465859, 6.303845], [3.368751, 6.429242, 6.316282], [2.782961, 0.062969, 16.685424], [8.349441, 5.709092, 16.652863], [5.522455, 0.031522, 16.69815], [5.619442, 2.881372, 16.375889], [5.522674, 5.759098, 16.619729], [4.139847, 1.509021, 18.603172], [6.959301, -1.35871, 18.578789], [4.106639, 7.153629, 18.585963], [6.91836, 4.305122, 18.569925], [4.110228, -1.354598, 18.662362], [5.519948, 2.916067, 0.024076], [5.486524, 5.71826, 0.024776], [2.67621, 0.097132, 0.011958], [8.331823, 5.711751, 0.022828], [5.526531, 0.080276, 0.030593], [6.889409, 4.316447, 2.085384], [4.061469, -1.350751, 1.952789], [4.092774, 1.51342, 1.998361], [6.931653, -1.343517, 2.038541], [4.051024, 7.16104, 2.033077], [8.290679, 5.776383, 3.947085], [5.465141, 0.063342, 3.911167], [-0.076443, 0.080289, 4.201506], [5.423029, 5.786933, 4.0229], [2.735035, 0.067409, 3.918947], [6.082434, 0.831471, 14.264555], [5.470969, 4.722882, 14.203013], [2.031909, 0.263806, 14.202304], [4.296617, -1.398282, 14.518154], [9.440753, 5.302517, 14.263745], [5.23345, 6.743444, 12.29922], [7.461284, 5.077534, 12.307891], [4.089287, 0.503708, 12.318366], [6.31321, -1.181974, 12.322046], [0.120584, -0.066551, 12.230867], [4.378198, -1.435749, 10.29112], [9.448842, 5.310654, 10.294517], [6.095336, 0.769752, 10.28172], [5.505056, 4.732437, 10.292401], [2.128215, 0.238938, 10.25038], [6.327096, -1.190638, 8.19121], [5.826761, 2.737459, 8.346825], [5.28517, 6.692349, 8.264213], [7.517101, 5.040584, 8.325893], [4.164454, 0.505281, 8.218242], [5.7178, 4.586306, 6.325611], [2.061385, 0.249292, 6.40978], [4.353397, -1.374622, 6.112748], [9.399072, 5.142143, 6.265159], [6.309514, 1.028585, 6.194793]]}, "relaxed_by_dft_angstrom": {"symbols": ["Al", "Al", "Al", "Al", "Al", "Al", "Al", "Al", "Al", "Al", "Al", "Al", "Al", "Al", "Al", "Al", "Al", "Al", "Al", "Al", "Al", "Al", "Al", "Al", "Al", "Al", "Al", "Al", "Al", "Al", "Al", "Al", "Al", "Al", "Al", "Al", "Al", "Al", "Al", "Al", "Al", "Al", "Al", "Al", "Al", "Al", "Cu", "Al", "Al", "Al", "Al", "Al", "Al", "Al", "Al", "Al", "Al", "Al", "Al", "Al", "Al", "Al", "Al", "Al", "Al", "Al", "Al", "Al", "Al", "Al", "Al", "Al", "Al", "Al", "Al", "Al", "Al", "Al", "Al", "Al", "Al", "Al", "Al", "Al", "Al", "Al", "Al", "Al", "Al", "Al", "Al", "Al", "Al", "Al", "Al", "Al", "Al", "Al", "Al", "Al"], "cell": [[8.470856, -2.823619, 0.0], [2.823619, 8.470856, 0.0], [0.0, 0.0, 20.58118]], "positions": [[8.41586, 2.883281, 16.697927], [2.695696, 2.877445, 16.651721], [2.701001, 5.672162, 16.683009], [8.407173, -2.768027, 16.385967], [8.34689, 0.115953, 16.630109], [9.787298, 4.327117, 18.59241], [4.126768, 4.286742, 18.576081], [6.921275, 1.507424, 18.592091], [1.264498, 1.48025, 18.578004], [9.756678, 1.473074, 18.663036], [8.327187, -2.741924, 0.029142], [8.309692, 0.082559, 0.026729], [8.328363, 2.926339, 0.029953], [2.67864, 2.89412, 0.028921], [2.687167, 5.721465, 0.031182], [1.23512, 1.500095, 2.042283], [9.699717, 1.50116, 1.998892], [9.727475, 4.322679, 2.06572], [4.082723, 4.304577, 2.049621], [6.905521, 1.530328, 2.055122], [2.621141, 2.889545, 3.979876], [2.615281, 5.6878, 3.93873], [5.466658, 2.910196, 4.145705], [8.285609, 0.138942, 4.000866], [8.291398, 2.946338, 4.169213], [3.265918, 6.492389, 14.257269], [8.292181, -0.926339, 14.21561], [7.689308, 3.089152, 14.211513], [9.960605, 1.401868, 14.516888], [3.793442, 2.474877, 14.257811], [8.068656, 1.087034, 12.313162], [1.816808, 2.237864, 12.297068], [9.747626, 3.328774, 12.3273], [3.494241, 4.461804, 12.322339], [5.76614, 2.763686, 12.243596], [10.033326, 1.367365, 10.294134], [3.804122, 2.480338, 10.282538], [3.281466, 6.425243, 10.287749], [8.313741, -0.904612, 10.280819], [7.782697, 3.066235, 10.330143], [3.545408, 4.455488, 8.23507], [8.596444, -2.910396, 8.325739], [8.082395, 1.0867, 8.299699], [1.830816, 2.250497, 8.26945], [9.782694, 3.300841, 8.285999], [8.300005, -0.977455, 6.377047], [7.81187, 3.064498, 6.659858], [9.884689, 1.449093, 6.10065], [3.82325, 2.483329, 6.32706], [3.374567, 6.445274, 6.316339], [2.768801, 0.060827, 16.69222], [8.342928, 5.700759, 16.648116], [5.5231, 0.027904, 16.687212], [5.586049, 2.882195, 16.383738], [5.527101, 5.765159, 16.632725], [4.139575, 1.505562, 18.596665], [6.951571, -1.360899, 18.576413], [4.096679, 7.150968, 18.591997], [6.914226, 4.304059, 18.579103], [4.112605, -1.352189, 18.664352], [5.511035, 2.914697, 0.028621], [5.485089, 5.720829, 0.024354], [2.682448, 0.09915, 0.020244], [8.336058, 5.705644, 0.027524], [5.52758, 0.076343, 0.02582], [6.884889, 4.30972, 2.07815], [4.078659, -1.347766, 1.95425], [4.109309, 1.517133, 2.013428], [6.925699, -1.350419, 2.05027], [4.056708, 7.161597, 2.029075], [8.290429, 5.761733, 3.954845], [5.476289, 0.061957, 3.929389], [-0.08942, 0.070934, 4.212953], [5.442577, 5.792711, 4.01617], [2.734692, 0.078495, 3.899221], [6.086646, 0.839053, 14.25807], [5.464703, 4.723733, 14.218735], [2.044927, 0.266409, 14.198974], [4.310467, -1.416517, 14.51804], [9.440544, 5.305263, 14.254849], [5.235661, 6.739163, 12.297366], [7.456238, 5.07031, 12.31438], [4.095027, 0.498762, 12.310291], [6.318212, -1.183853, 12.315491], [0.125485, -0.052419, 12.225296], [4.389166, -1.452648, 10.28298], [9.448671, 5.296348, 10.293274], [6.097861, 0.783036, 10.293426], [5.504217, 4.747411, 10.291885], [2.135264, 0.247351, 10.269885], [6.335144, -1.193278, 8.223184], [5.828733, 2.762569, 8.3505], [5.289994, 6.716346, 8.264746], [7.515132, 5.035794, 8.297699], [4.159415, 0.514868, 8.238146], [5.66655, 4.62588, 6.352486], [2.080064, 0.265558, 6.397199], [4.370825, -1.381261, 6.100885], [9.417912, 5.137568, 6.28109], [6.271401, 1.004823, 6.241962]]}}, {"cell": "Σ5(100) twist boundary with one Cu", "site": "in place of one Al, 0.1 Å from site 3, with like sites only 2.79 Å apart, 12 neighbours at 2.66–2.92 Å and the next at 3.98", "energy_from_the_grain_eV": -0.001, "dft_version": "0.2.0", "k_mesh": [6, 6, 3], "energy_eV": -60127.10979452431, "stress_GPa": [[0.1483, -0.0219, 0.0241], [-0.0219, 0.1885, 0.0101], [0.0241, 0.0101, 0.4102]], "total_site_moment_bohr_magnetons": 0.0, "start_made_by": "relaxation in the learned potential PET-OMat", "start_angstrom": {"symbols": ["Al", "Al", "Al", "Al", "Al", "Al", "Al", "Al", "Al", "Al", "Al", "Al", "Al", "Al", "Al", "Al", "Al", "Al", "Al", "Al", "Al", "Al", "Al", "Al", "Al", "Al", "Al", "Al", "Al", "Al", "Al", "Al", "Al", "Al", "Al", "Al", "Al", "Al", "Al", "Al", "Al", "Al", "Cu", "Al", "Al", "Al", "Al", "Al", "Al", "Al", "Al", "Al", "Al", "Al", "Al", "Al", "Al", "Al", "Al", "Al", "Al", "Al", "Al", "Al", "Al", "Al", "Al", "Al", "Al", "Al", "Al", "Al", "Al", "Al", "Al", "Al", "Al", "Al", "Al", "Al", "Al", "Al", "Al", "Al", "Al", "Al", "Al", "Al", "Al", "Al", "Al", "Al", "Al", "Al", "Al", "Al", "Al", "Al", "Al", "Al"], "cell": [[8.470856, -2.823619, 0.0], [2.823619, 8.470856, 0.0], [0.0, 0.0, 20.58118]], "positions": [[8.528319, 2.841758, 16.659197], [2.792279, 2.841713, 16.66802], [2.841077, 5.61879, 16.658316], [8.476967, -2.809762, 16.358916], [8.487256, 0.058926, 16.666432], [9.923564, 4.263477, 18.578049], [4.263345, 4.226991, 18.581084], [7.061087, 1.453328, 18.579435], [1.401855, 1.413596, 18.580983], [9.898, 1.429963, 18.664377], [8.486181, -2.808685, 0.022152], [8.46997, 0.016474, 0.022795], [8.488553, 2.856832, 0.022462], [2.83904, 2.818753, 0.021694], [2.860083, 5.662465, 0.020889], [1.40776, 1.411929, 2.044653], [9.899679, 1.428315, 1.962308], [9.923848, 4.262954, 2.043769], [4.265326, 4.224704, 2.040111], [7.064141, 1.450193, 2.048744], [2.797035, 2.837362, 3.962418], [2.840096, 5.614031, 3.957941], [5.657767, 2.829581, 4.26457], [8.491675, 0.052953, 3.954001], [8.526165, 2.84202, 3.964906], [3.112552, 6.554092, 14.220982], [8.154078, -0.862221, 14.230175], [7.576743, 3.142749, 14.228777], [9.879502, 1.426035, 14.525252], [3.696486, 2.532062, 14.22556], [7.916865, 1.155404, 12.312234], [1.667429, 2.303859, 12.307593], [9.591692, 3.377436, 12.307734], [3.345567, 4.525317, 12.313615], [5.637415, 2.838263, 12.224799], [9.840702, 1.426012, 10.276876], [3.643413, 2.547373, 10.293263], [3.101775, 6.499536, 10.297771], [8.156742, -0.789798, 10.260972], [7.624872, 3.105714, 10.269114], [3.380734, 4.526526, 8.296084], [8.460968, -2.808193, 8.375048], [7.95937, 1.183186, 8.129321], [1.632655, 2.353346, 8.272229], [9.585219, 3.331454, 8.276104], [8.140486, -0.845527, 6.390836], [7.583402, 3.131661, 6.396293], [9.85953, 1.426769, 6.094942], [3.707429, 2.532113, 6.399115], [3.123415, 6.54426, 6.388891], [2.879173, 0.016302, 16.661243], [8.44168, 5.666651, 16.671755], [5.661037, -0.027781, 16.664333], [5.651637, 2.834488, 16.358546], [5.666919, 5.703181, 16.669466], [4.27438, 1.440547, 18.579988], [7.08734, -1.418364, 18.582906], [4.237407, 7.099257, 18.578405], [7.050157, 4.236662, 18.582963], [4.250636, -1.392836, 18.666578], [5.662852, 2.836855, 0.023585], [5.645838, 5.663717, 0.022138], [2.840522, 0.034503, 0.021309], [8.486578, 5.643081, 0.02129], [5.684, 0.016, 0.024147], [7.053348, 4.235718, 2.042601], [4.254281, -1.392976, 1.961078], [4.278942, 1.437244, 2.051902], [7.088508, -1.418892, 2.045427], [4.240349, 7.098707, 2.043329], [8.443785, 5.669024, 3.955293], [5.671374, -0.026321, 3.979526], [0.008254, 0.006464, 4.255301], [5.665241, 5.701707, 3.952473], [2.884586, 0.011424, 3.967562], [5.943896, 0.894932, 14.22516], [5.321226, 4.784284, 14.234862], [1.935841, 0.326196, 14.229206], [4.234383, -1.402711, 14.532524], [9.342496, 5.355688, 14.228622], [5.092935, 6.809425, 12.317239], [7.314917, 5.116646, 12.319074], [3.959185, 0.55625, 12.31194], [6.182094, -1.12727, 12.306529], [-0.014195, 0.029105, 12.220773], [4.22432, -1.401966, 10.308023], [9.28969, 5.349499, 10.295405], [5.951185, 0.852079, 10.280617], [5.337635, 4.823479, 10.303347], [1.974416, 0.329993, 10.293425], [6.188832, -1.114841, 8.299861], [5.669866, 2.817636, 8.376084], [5.103131, 6.806717, 8.28883], [7.32266, 5.124951, 8.292835], [3.948303, 0.556455, 8.299527], [5.345366, 4.769708, 6.381876], [1.926868, 0.340221, 6.390611], [4.241813, -1.397311, 6.088044], [9.349102, 5.352331, 6.393032], [5.96536, 0.898586, 6.422435]]}, "relaxed_by_dft_angstrom": {"symbols": ["Al", "Al", "Al", "Al", "Al", "Al", "Al", "Al", "Al", "Al", "Al", "Al", "Al", "Al", "Al", "Al", "Al", "Al", "Al", "Al", "Al", "Al", "Al", "Al", "Al", "Al", "Al", "Al", "Al", "Al", "Al", "Al", "Al", "Al", "Al", "Al", "Al", "Al", "Al", "Al", "Al", "Al", "Cu", "Al", "Al", "Al", "Al", "Al", "Al", "Al", "Al", "Al", "Al", "Al", "Al", "Al", "Al", "Al", "Al", "Al", "Al", "Al", "Al", "Al", "Al", "Al", "Al", "Al", "Al", "Al", "Al", "Al", "Al", "Al", "Al", "Al", "Al", "Al", "Al", "Al", "Al", "Al", "Al", "Al", "Al", "Al", "Al", "Al", "Al", "Al", "Al", "Al", "Al", "Al", "Al", "Al", "Al", "Al", "Al", "Al"], "cell": [[8.470856, -2.823619, 0.0], [2.823619, 8.470856, 0.0], [0.0, 0.0, 20.58118]], "positions": [[8.526638, 2.837235, 16.661539], [2.791845, 2.840256, 16.664053], [2.836944, 5.61931, 16.661196], [8.478197, -2.810035, 16.361673], [8.485777, 0.058293, 16.665368], [9.92086, 4.262927, 18.579215], [4.263035, 4.224969, 18.579016], [7.060339, 1.451211, 18.579491], [1.400608, 1.412432, 18.57853], [9.896242, 1.427974, 18.663879], [8.48454, -2.809291, 0.019616], [8.466358, 0.015189, 0.020433], [8.485359, 2.857437, 0.022084], [2.837052, 2.818963, 0.020571], [2.857697, 5.661415, 0.02035], [1.403051, 1.41325, 2.04314], [9.895127, 1.428277, 1.959635], [9.920823, 4.265005, 2.042588], [4.266671, 4.22435, 2.036718], [7.062732, 1.452024, 2.048129], [2.802786, 2.837977, 3.950699], [2.842841, 5.616063, 3.947108], [5.668508, 2.833145, 4.26575], [8.492661, 0.058902, 3.957849], [8.531127, 2.844791, 3.969659], [3.118681, 6.552535, 14.223091], [8.155756, -0.865771, 14.231506], [7.578597, 3.149255, 14.232255], [9.877944, 1.426956, 14.529497], [3.698043, 2.533347, 14.223316], [7.922069, 1.156878, 12.324649], [1.668784, 2.303693, 12.308176], [9.598182, 3.376004, 12.309986], [3.348924, 4.522934, 12.310047], [5.642602, 2.835625, 12.225969], [9.841075, 1.422171, 10.275259], [3.646175, 2.5441, 10.293275], [3.107715, 6.493458, 10.30006], [8.154807, -0.791383, 10.268238], [7.63236, 3.107659, 10.275759], [3.378252, 4.522615, 8.290907], [8.457774, -2.817397, 8.370367], [7.904681, 1.169991, 8.220388], [1.632366, 2.347981, 8.278132], [9.588284, 3.326346, 8.280373], [8.14302, -0.82831, 6.402956], [7.598067, 3.107882, 6.412909], [9.880765, 1.421917, 6.085712], [3.707675, 2.532394, 6.391682], [3.124181, 6.540688, 6.381253], [2.878726, 0.014781, 16.662191], [8.439477, 5.662976, 16.666997], [5.661344, -0.029624, 16.664666], [5.654196, 2.836011, 16.36029], [5.663098, 5.702895, 16.665752], [4.272841, 1.439623, 18.578741], [7.08642, -1.420774, 18.58011], [4.235767, 7.09773, 18.577771], [7.048779, 4.234813, 18.579741], [4.249782, -1.396182, 18.664117], [5.662553, 2.837253, 0.021226], [5.643874, 5.662472, 0.019624], [2.838989, 0.036088, 0.018932], [8.484468, 5.643601, 0.021702], [5.68296, 0.016237, 0.021985], [7.051148, 4.235179, 2.044275], [4.251458, -1.394079, 1.957736], [4.277124, 1.438456, 2.045942], [7.088458, -1.417653, 2.044821], [4.2366, 7.100243, 2.039019], [8.441402, 5.672592, 3.952927], [5.665871, -0.022128, 3.971472], [0.00553, 0.014522, 4.256618], [5.663676, 5.703279, 3.949782], [2.87855, 0.012161, 3.957696], [5.943798, 0.897203, 14.227631], [5.324315, 4.782636, 14.230374], [1.938816, 0.327884, 14.229636], [4.233384, -1.400471, 14.531678], [9.345929, 5.355134, 14.225901], [5.099067, 6.806971, 12.318541], [7.321636, 5.117685, 12.31477], [3.959013, 0.556428, 12.313064], [6.183048, -1.12367, 12.30972], [-0.010085, 0.023847, 12.225078], [4.228938, -1.391734, 10.303275], [9.295383, 5.356508, 10.29473], [5.956129, 0.855833, 10.281453], [5.347266, 4.824667, 10.303359], [1.970003, 0.325543, 10.296543], [6.188643, -1.106832, 8.295241], [5.666409, 2.823642, 8.376706], [5.10125, 6.807799, 8.284047], [7.327474, 5.131748, 8.288531], [3.93972, 0.560013, 8.290472], [5.352281, 4.769028, 6.379949], [1.919121, 0.348471, 6.380834], [4.233974, -1.389988, 6.082922], [9.348901, 5.35134, 6.391414], [5.968156, 0.89674, 6.420777]]}}, {"cell": "Σ5(100) twist boundary with one Cu", "site": "interstitial, with like sites only 2.67 Å apart, 10 neighbours at 2.34–3.13 Å and the next at 4.09", "energy_from_the_grain_eV": 0.157, "dft_version": "0.2.0", "k_mesh": [6, 6, 3], "energy_eV": -60667.34721818212, "stress_GPa": [[-0.6009, -0.012, 0.4431], [-0.012, -0.6227, -0.1429], [0.4431, -0.1429, -0.5928]], "total_site_moment_bohr_magnetons": 0.0, "start_made_by": "relaxation in the learned potential PET-OMat", "start_angstrom": {"symbols": ["Al", "Al", "Al", "Al", "Al", "Al", "Al", "Al", "Al", "Al", "Al", "Al", "Al", "Al", "Al", "Al", "Al", "Al", "Al", "Al", "Al", "Al", "Al", "Al", "Al", "Al", "Al", "Al", "Al", "Al", "Al", "Al", "Al", "Al", "Al", "Al", "Al", "Al", "Al", "Al", "Al", "Al", "Al", "Al", "Al", "Al", "Al", "Al", "Al", "Al", "Al", "Al", "Al", "Al", "Al", "Al", "Al", "Al", "Al", "Al", "Al", "Al", "Al", "Al", "Al", "Al", "Al", "Al", "Al", "Al", "Al", "Al", "Al", "Al", "Al", "Al", "Al", "Al", "Al", "Al", "Al", "Al", "Al", "Al", "Al", "Al", "Al", "Al", "Al", "Al", "Al", "Al", "Al", "Al", "Al", "Al", "Al", "Al", "Al", "Al", "Cu"], "cell": [[8.470856, -2.823619, 0.0], [2.823619, 8.470856, 0.0], [0.0, 0.0, 20.58118]], "positions": [[8.428778, 2.861459, 16.67924], [2.696121, 2.874862, 16.641345], [2.687388, 5.667466, 16.691911], [8.476315, -2.816719, 16.356608], [8.371819, 0.135852, 16.613778], [9.805698, 4.327206, 18.598752], [4.136236, 4.289123, 18.5782], [6.959778, 1.502351, 18.63206], [1.242931, 1.480062, 18.558499], [9.779133, 1.470092, 18.677258], [8.379449, -2.751016, 0.015531], [8.347106, 0.057639, 0.025396], [8.379456, 2.911857, 0.035366], [2.702159, 2.882356, 0.053494], [2.740755, 5.708036, 0.023867], [1.299279, 1.461777, 2.05233], [9.783039, 1.462616, 1.961019], [9.826234, 4.316684, 2.022747], [4.16533, 4.273581, 2.043084], [6.965265, 1.497877, 2.036703], [2.717137, 2.875936, 3.952036], [2.731566, 5.659216, 3.916464], [5.62702, 2.8671, 4.226461], [8.376567, 0.102439, 3.973904], [8.455386, 2.880372, 3.92965], [3.284576, 6.486847, 14.261018], [8.514793, -0.812846, 14.064183], [7.652258, 3.080914, 14.191023], [9.965874, 1.484184, 14.510214], [3.781097, 2.483458, 14.251513], [8.021557, 1.119974, 12.239164], [1.88471, 2.246617, 12.187154], [9.72361, 3.299504, 12.262472], [3.479443, 4.47906, 12.302488], [5.737753, 2.790058, 12.197509], [9.983305, 1.385311, 10.250684], [3.781314, 2.490966, 10.239615], [3.217303, 6.441169, 10.273566], [8.273438, -0.881168, 10.268048], [7.725716, 3.09755, 10.261096], [3.446856, 4.475481, 8.250008], [8.547717, -2.869751, 8.344687], [8.013591, 1.111944, 8.266631], [1.767096, 2.258777, 8.260731], [9.699293, 3.342508, 8.25424], [8.24404, -0.916286, 6.378254], [7.644992, 3.107607, 6.381629], [9.915804, 1.423043, 6.070846], [3.766003, 2.482173, 6.333304], [3.21951, 6.498125, 6.335911], [2.755102, 0.068713, 16.691832], [8.231277, 5.595849, 16.704034], [5.411712, 0.227635, 16.81713], [5.621405, 2.939298, 16.370702], [5.493246, 5.771234, 16.610564], [4.080486, 1.54402, 18.689014], [6.937271, -1.363262, 18.544231], [4.12692, 7.145717, 18.599575], [6.898708, 4.265027, 18.61725], [4.11509, -1.365318, 18.678087], [5.550928, 2.890752, 0.047924], [5.522525, 5.703922, 0.024813], [2.710784, 0.081747, 0.035806], [8.370701, 5.691876, 0.025084], [5.5583, 0.055972, 0.031411], [6.950747, 4.291957, 2.047813], [4.138134, -1.366011, 1.953893], [4.174924, 1.488849, 2.032933], [6.990485, -1.373493, 2.030494], [4.137501, 7.141636, 2.031339], [8.370313, 5.700893, 3.948502], [5.556482, 0.008781, 3.914888], [-0.020534, 0.042852, 4.227482], [5.55511, 5.750337, 3.972667], [2.807221, 0.051125, 3.929626], [6.062597, 0.887649, 14.256544], [5.465946, 4.720305, 14.188664], [2.054488, 0.268846, 14.181749], [4.221141, -1.42203, 14.511951], [9.449591, 5.146128, 14.205924], [5.200657, 6.758448, 12.272575], [7.440188, 5.087757, 12.282563], [4.108214, 0.4972, 12.316231], [6.322046, -1.188662, 12.354095], [0.098741, -0.05441, 12.206042], [4.336535, -1.432364, 10.284483], [9.40155, 5.316872, 10.275676], [6.042941, 0.791165, 10.27285], [5.44801, 4.775974, 10.272009], [2.091888, 0.255832, 10.259897], [6.269881, -1.171609, 8.263775], [5.731048, 2.779319, 8.337094], [5.191477, 6.754705, 8.272184], [7.415097, 5.088213, 8.271571], [4.052299, 0.50951, 8.24743], [5.424044, 4.733407, 6.377944], [1.994768, 0.278289, 6.381695], [4.269367, -1.402116, 6.069827], [9.409242, 5.310741, 6.336543], [6.04535, 0.848671, 6.333442], [6.63273, -1.254519, 15.4263]]}, "relaxed_by_dft_angstrom": {"symbols": ["Al", "Al", "Al", "Al", "Al", "Al", "Al", "Al", "Al", "Al", "Al", "Al", "Al", "Al", "Al", "Al", "Al", "Al", "Al", "Al", "Al", "Al", "Al", "Al", "Al", "Al", "Al", "Al", "Al", "Al", "Al", "Al", "Al", "Al", "Al", "Al", "Al", "Al", "Al", "Al", "Al", "Al", "Al", "Al", "Al", "Al", "Al", "Al", "Al", "Al", "Al", "Al", "Al", "Al", "Al", "Al", "Al", "Al", "Al", "Al", "Al", "Al", "Al", "Al", "Al", "Al", "Al", "Al", "Al", "Al", "Al", "Al", "Al", "Al", "Al", "Al", "Al", "Al", "Al", "Al", "Al", "Al", "Al", "Al", "Al", "Al", "Al", "Al", "Al", "Al", "Al", "Al", "Al", "Al", "Al", "Al", "Al", "Al", "Al", "Al", "Cu"], "cell": [[8.470856, -2.823619, 0.0], [2.823619, 8.470856, 0.0], [0.0, 0.0, 20.58118]], "positions": [[8.420205, 2.867041, 16.682012], [2.691082, 2.872086, 16.641442], [2.69436, 5.669435, 16.680424], [8.44009, -2.808514, 16.37596], [8.372597, 0.130104, 16.624156], [9.803164, 4.321896, 18.585987], [4.14047, 4.284192, 18.576565], [6.949689, 1.499989, 18.616212], [1.255644, 1.477618, 18.57986], [9.783578, 1.472362, 18.66442], [8.364245, -2.751466, 0.014605], [8.342153, 0.056175, 0.018793], [8.377842, 2.908445, 0.021753], [2.711586, 2.879131, 0.035678], [2.742814, 5.708776, 0.016251], [1.29386, 1.460044, 2.041261], [9.791836, 1.462534, 1.952958], [9.824528, 4.313841, 2.028049], [4.163521, 4.268878, 2.040456], [6.959226, 1.492464, 2.032336], [2.71397, 2.866641, 3.950885], [2.74042, 5.657206, 3.92267], [5.608479, 2.865992, 4.231839], [8.381005, 0.108045, 3.964303], [8.453022, 2.875553, 3.921835], [3.295784, 6.494854, 14.256186], [8.506141, -0.832039, 14.080859], [7.66678, 3.088827, 14.192655], [9.97602, 1.464674, 14.508669], [3.780537, 2.482881, 14.242632], [8.028902, 1.114185, 12.260773], [1.860824, 2.255058, 12.214122], [9.725139, 3.302067, 12.270864], [3.473669, 4.479432, 12.302295], [5.739958, 2.795417, 12.212564], [9.983395, 1.38248, 10.261632], [3.774579, 2.496878, 10.260379], [3.218855, 6.448066, 10.274914], [8.268706, -0.87398, 10.277106], [7.728083, 3.09495, 10.27718], [3.448145, 4.481559, 8.256843], [8.54937, -2.856406, 8.346124], [8.016279, 1.112247, 8.266318], [1.768415, 2.259904, 8.264959], [9.696827, 3.343642, 8.260716], [8.244405, -0.910807, 6.367544], [7.650351, 3.112662, 6.378575], [9.92639, 1.411518, 6.067877], [3.764839, 2.491027, 6.341747], [3.217166, 6.510754, 6.345012], [2.736511, 0.071672, 16.699766], [8.227028, 5.593335, 16.687922], [5.408954, 0.206872, 16.801528], [5.592747, 2.930889, 16.374336], [5.490728, 5.781778, 16.617034], [4.10057, 1.536303, 18.659516], [6.944473, -1.37356, 18.52896], [4.119574, 7.143953, 18.60109], [6.903248, 4.268566, 18.608009], [4.117947, -1.361975, 18.674236], [5.546776, 2.890657, 0.034903], [5.525447, 5.706587, 0.023373], [2.717651, 0.085558, 0.025716], [8.374851, 5.692188, 0.020984], [5.564021, 0.056992, 0.022563], [6.949568, 4.284649, 2.039602], [4.147161, -1.363409, 1.951999], [4.175544, 1.486754, 2.032074], [6.984412, -1.378828, 2.043429], [4.132854, 7.140955, 2.02632], [8.361973, 5.688529, 3.952358], [5.559354, 0.004689, 3.926634], [-0.038343, 0.044227, 4.231877], [5.561395, 5.750806, 3.959251], [2.802295, 0.049164, 3.920636], [6.059726, 0.889405, 14.247404], [5.45989, 4.724491, 14.201084], [2.073045, 0.264106, 14.176016], [4.249142, -1.433504, 14.500864], [9.459243, 5.143933, 14.211084], [5.20862, 6.752126, 12.275472], [7.438452, 5.0819, 12.296058], [4.098216, 0.503275, 12.295164], [6.311663, -1.189863, 12.36755], [0.102537, -0.050606, 12.20877], [4.347009, -1.441594, 10.284357], [9.401196, 5.322644, 10.280093], [6.04729, 0.792555, 10.280449], [5.447223, 4.779905, 10.281317], [2.091681, 0.262401, 10.272706], [6.273556, -1.168371, 8.253725], [5.730091, 2.790785, 8.344951], [5.196451, 6.758787, 8.272627], [7.417117, 5.087816, 8.268397], [4.056225, 0.512605, 8.25807], [5.420632, 4.743379, 6.372011], [2.004095, 0.285944, 6.379777], [4.279508, -1.409714, 6.065984], [9.410166, 5.312826, 6.338979], [6.046338, 0.863917, 6.339987], [6.631477, -1.247947, 15.421573]]}}], "run_times": ["r²SCAN equation of state in the DFT code (1 atoms): 5 s on 16 vCPUs (AMD EPYC).", "vibrations with the learned potential PET-OMat (108 atoms): 67 s on 16 vCPUs (Intel Xeon).", "search for sites, and vibrations, with the learned potential PET-OMat, 4 runs (88 to 108 atoms): 66 to 151 s each on 16 vCPUs (Intel Xeon).", "r²SCAN relaxation, 14 runs (88 to 108 atoms): 35 to 832 s each on 16 vCPUs (AMD EPYC, Intel Xeon).", "search for the boundary's structure with the learned potential PET-OMat, 3 runs (88 to 100 atoms): 37 to 52 s each on 16 vCPUs (Intel Xeon)."]}